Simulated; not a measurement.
{"material": "Br in Al at 550 K", "family": "solutes at the grain boundaries of a chip's metals", "design": {"metal": "Al", "solute": "Br", "kelvin": 550}, "subject": "A solute's segregation to high-angle grain boundaries of a metal", "method": "The DFT code: r²SCAN with PAW at 420 eV and Gaussian smearing of 0.2 eV, extrapolated to none, with spin where the host is Ni, and a starting spin on solutes that may keep one. One solute lies in a cube of 108 atoms, or at one of three high-angle boundaries in a periodic bicrystal of 88 to 100. The learned potential PET-OMat (or PET-MAD, for O and F in Ni) picks up to four sites at each, and DFT relaxes them. The boundaries' widths, the harmonic vibrations and the thermal expansion come from such a potential. White and Coghlan's isotherm combines the sites. Each energy is corrected, from DFT's stress, for the strain that the cell would release if the grain could swell or the boundary widen. The boundary's stiffness is the potential's.", "check_against_measurements": {"summary": "Fourteen pairs, eleven in Cu or Ni and one each in Al, Pt and Nb, were compared with tracer diffusion, Auger spectra, microanalysis and boundary energies (among them Divinski and co-workers' on Ag, Bi, Ge and Ni in Cu), whose methods can differ by 0.3 eV, and by 0.9 for Fe in Cu. The change between two solutes, which was tested only in Cu and Ni, was 0.28 eV off, against 0.46 for predicting no change (in Cu alone, 0.27 against 0.34), with 17 of 18 large changes in the right direction, and our values were on average 0.2 eV too strong, and up to 0.5, or 0.7 for Co in Nb, a metal that isn't offered because one of our boundaries in it is unsound. The measured values were about 0.6 of ours, so the error grows with the strength, and none stronger than −1.1 eV was checked outside Fe. In Fe, which isn't offered, ten pairs did worse than predicting no change (0.55 against 0.35). Six more pairs, whose measurements are probably only bounds, came out 0.2 to 0.7 eV stronger than those, and nothing checks a solute in Ag, the deepest site or the added volume. The clean boundaries' energies, which the reports print, failed a check against hot metals (0.92 J/m² in Cu, against 0.63).", "properties": {"free energy of segregation to the boundaries": {"bar": "missed, with an error in a change of 0.28 eV on the fourteen pairs that we picked after seeing the measurements and before calculating, which is just at the bar and beats the 0.46 of predicting no change, and of 0.47 eV, with 12 of 18 large changes in the right direction, under the rules as first written, where predicting no change gives 0.39", "least_change_taken_as_resolved": "0.55 eV"}}, "failed": {"a clean boundary's energy": "an error in a change of 0.60 in the logarithm, against a bar of 0.30 and 0.50 for predicting no change"}}, "limits": "Three ordered boundaries stand for a polycrystal's. The sites fill independently, so solutes neither attract nor repel one another, beyond their own images 7 to 10 Å away. Whether the solute would dissolve or precipitate isn't tested. A site is set aside if the boundary rebuilds around it and stays so without the solute. In the small cell one grain can slide about 1 Å towards a solute. Such sites are kept, and their number is rough. A solute with no preference comes out near −0.05 eV, since the sites that are counted can make several monolayers. A solute with spin starts from one state in each cell, and no lower one is sought. In test cells of non-magnetic metals, of which only Cu's had a grain boundary, other starts lowered none by more than 0.13 eV, except Co in Au (0.7 eV).", "values": [{"property": "volume that one dissolved atom adds", "value": 12.836, "unit": "Å³"}, {"property": "free energy of segregation to the boundaries", "value": -1.564, "unit": "eV"}, {"property": "segregation energy at the deepest site that was calculated", "value": -1.928, "unit": "eV"}], "free_energy_of_segregation_eV_by_kelvin": {"400": -1.557, "500": -1.562, "600": -1.567, "700": -1.573, "800": -1.577, "900": -1.579}, "report": "Al is fcc here, with a = 3.993 Å and a bulk modulus of 92 GPa.\nIn the grain, Br (in place of one Al, 12 neighbours at 2.92 Å and the next at 3.98) changes the volume by +12.84 Å³, or +81% of one Al atom's. The learned potential PET-OMat relaxed that cell, and r²SCAN relaxed it further.\nThe energy to move one Br from the grain to each site, without vibrations, so that a negative one attracts it. The learned potential PET-OMat picked and first relaxed these sites, and r²SCAN in the DFT code relaxed them further wherever its forces asked for that. A site's number names a place in that clean boundary, and is the same for every solute in this metal. Its count can take in other sites that are nearly alike.\n  Σ5(210) tilt, clean 0.66 J/m² at 0 K:\n    -1.93 eV, counted as 5.6 sites/nm² (in place of one Al, 1.4 Å from site 2, 1 neighbour at 2.44 Å and the next at 3.02)\n    -1.52 eV, counted as 5.6 sites/nm² (interstitial, 2 neighbours at 2.56–2.60 Å and the next at 3.01)\n    -1.51 eV, counted as 5.6 sites/nm² (in place of one Al, 0.5 Å from site 2, 12 neighbours at 2.70–3.39 Å and the next at 3.99)\n    -1.40 eV, counted as 11.2 sites/nm² (in place of one Al, 0.7 Å from site 3, 5 neighbours at 2.75–2.84 Å and the next at 3.22)\n  Σ9(221) tilt, clean 0.61 J/m² at 0 K:\n    -1.64 eV, counted as 4.2 sites/nm² (in place of one Al, 1.4 Å from site 4, with like sites only 2.82 Å apart, 4 neighbours at 2.50–2.94 Å and the next at 3.20)\n    -1.47 eV, counted as 4.2 sites/nm² (interstitial, with like sites only 2.81 Å apart, 4 neighbours at 2.61–2.80 Å and the next at 3.09)\n    -1.47 eV, counted as 4.2 sites/nm² (in place of one Al, 1.2 Å from site 1, with like sites only 2.82 Å apart, 3 neighbours at 2.57–2.66 Å and the next at 2.96)\n    -1.34 eV, counted as 4.2 sites/nm² (in place of one Al, 1.1 Å from site 1, with like sites only 2.82 Å apart, 3 neighbours at 2.59–2.61 Å and the next at 2.94)\n  Σ5(100) twist, clean 0.49 J/m² at 0 K:\n    -1.22 eV, counted as 10.0 sites/nm² (in place of one Al, 0.6 Å from site 1, with like sites only 2.62 Å apart, 11 neighbours at 2.39–3.32 Å and the next at 3.67)\n    -0.99 eV, counted as 5.0 sites/nm² (in place of one Al, 0.4 Å from site 2, 12 neighbours at 2.79–3.31 Å and the next at 3.71)\n    -0.67 eV, counted as 20.1 sites/nm² (in place of one Al, 1.3 Å from site 3, with like sites only 2.79 Å apart, 6 neighbours at 2.61–3.03 Å and the next at 3.37)\n    Sites set aside, since the metal stayed rebuilt in the potential once the solute was gone: 1.\nTo the three boundaries together, at 550 K and a quarter of a monolayer, the free energy of segregation is -1.56 eV. It would be -1.55 without the vibrations and thermal expansion, which are the learned potential's, on the structures that it relaxed.", "cells": [{"cell": "clean grain", "dft_version": "0.2.0", "k_mesh": [8, 8, 8], "energy_eV": -58364.29508489518, "stress_GPa": [[-0.036, 0.0, -0.0], [0.0, -0.036, 0.0], [-0.0, 0.0, -0.036]], "total_site_moment_bohr_magnetons": 0.0, "start_made_by": "the ideal lattice", "start_angstrom": {"symbols": ["Al", "Al", "Al", "Al", "Al", "Al", "Al", "Al", "Al", "Al", "Al", "Al", "Al", "Al", "Al", "Al", "Al", "Al", "Al", "Al", "Al", "Al", "Al", "Al", "Al", "Al", "Al", "Al", "Al", "Al", "Al", "Al", "Al", "Al", "Al", "Al", "Al", "Al", "Al", "Al", "Al", "Al", "Al", "Al", "Al", "Al", "Al", "Al", "Al", "Al", "Al", "Al", "Al", "Al", "Al", "Al", "Al", "Al", "Al", "Al", "Al", "Al", "Al", "Al", "Al", "Al", "Al", "Al", "Al", "Al", "Al", "Al", "Al", "Al", "Al", "Al", "Al", "Al", "Al", "Al", "Al", "Al", "Al", "Al", "Al", "Al", "Al", "Al", "Al", "Al", "Al", "Al", "Al", "Al", "Al", "Al", "Al", "Al", "Al", "Al", "Al", "Al", "Al", "Al", "Al", "Al", "Al", "Al"], "cell": [[11.9796, 0.0, 0.0], [0.0, 11.9796, 0.0], [0.0, 0.0, 11.9796]], "positions": [[0.0, 0.0, 0.0], [0.0, 1.9966, 1.9966], [1.9966, 0.0, 1.9966], [1.9966, 1.9966, 0.0], [0.0, 0.0, 3.9932], [0.0, 1.9966, 5.9898], [1.9966, 0.0, 5.9898], [1.9966, 1.9966, 3.9932], [0.0, 0.0, 7.9864], [0.0, 1.9966, 9.983], [1.9966, 0.0, 9.983], [1.9966, 1.9966, 7.9864], [0.0, 3.9932, 0.0], [0.0, 5.9898, 1.9966], [1.9966, 3.9932, 1.9966], [1.9966, 5.9898, 0.0], [0.0, 3.9932, 3.9932], [0.0, 5.9898, 5.9898], [1.9966, 3.9932, 5.9898], [1.9966, 5.9898, 3.9932], [0.0, 3.9932, 7.9864], [0.0, 5.9898, 9.983], [1.9966, 3.9932, 9.983], [1.9966, 5.9898, 7.9864], [0.0, 7.9864, 0.0], [0.0, 9.983, 1.9966], [1.9966, 7.9864, 1.9966], [1.9966, 9.983, 0.0], [0.0, 7.9864, 3.9932], [0.0, 9.983, 5.9898], [1.9966, 7.9864, 5.9898], [1.9966, 9.983, 3.9932], [0.0, 7.9864, 7.9864], [0.0, 9.983, 9.983], [1.9966, 7.9864, 9.983], [1.9966, 9.983, 7.9864], [3.9932, 0.0, 0.0], [3.9932, 1.9966, 1.9966], [5.9898, 0.0, 1.9966], [5.9898, 1.9966, 0.0], [3.9932, 0.0, 3.9932], [3.9932, 1.9966, 5.9898], [5.9898, 0.0, 5.9898], [5.9898, 1.9966, 3.9932], [3.9932, 0.0, 7.9864], [3.9932, 1.9966, 9.983], [5.9898, 0.0, 9.983], [5.9898, 1.9966, 7.9864], [3.9932, 3.9932, 0.0], [3.9932, 5.9898, 1.9966], [5.9898, 3.9932, 1.9966], [5.9898, 5.9898, 0.0], [3.9932, 3.9932, 3.9932], [3.9932, 5.9898, 5.9898], [5.9898, 3.9932, 5.9898], [5.9898, 5.9898, 3.9932], [3.9932, 3.9932, 7.9864], [3.9932, 5.9898, 9.983], [5.9898, 3.9932, 9.983], [5.9898, 5.9898, 7.9864], [3.9932, 7.9864, 0.0], [3.9932, 9.983, 1.9966], [5.9898, 7.9864, 1.9966], [5.9898, 9.983, 0.0], [3.9932, 7.9864, 3.9932], [3.9932, 9.983, 5.9898], [5.9898, 7.9864, 5.9898], [5.9898, 9.983, 3.9932], [3.9932, 7.9864, 7.9864], [3.9932, 9.983, 9.983], [5.9898, 7.9864, 9.983], [5.9898, 9.983, 7.9864], [7.9864, 0.0, 0.0], [7.9864, 1.9966, 1.9966], [9.983, 0.0, 1.9966], [9.983, 1.9966, 0.0], [7.9864, 0.0, 3.9932], [7.9864, 1.9966, 5.9898], [9.983, 0.0, 5.9898], [9.983, 1.9966, 3.9932], [7.9864, 0.0, 7.9864], [7.9864, 1.9966, 9.983], [9.983, 0.0, 9.983], [9.983, 1.9966, 7.9864], [7.9864, 3.9932, 0.0], [7.9864, 5.9898, 1.9966], [9.983, 3.9932, 1.9966], [9.983, 5.9898, 0.0], [7.9864, 3.9932, 3.9932], [7.9864, 5.9898, 5.9898], [9.983, 3.9932, 5.9898], [9.983, 5.9898, 3.9932], [7.9864, 3.9932, 7.9864], [7.9864, 5.9898, 9.983], [9.983, 3.9932, 9.983], [9.983, 5.9898, 7.9864], [7.9864, 7.9864, 0.0], [7.9864, 9.983, 1.9966], [9.983, 7.9864, 1.9966], [9.983, 9.983, 0.0], [7.9864, 7.9864, 3.9932], [7.9864, 9.983, 5.9898], [9.983, 7.9864, 5.9898], [9.983, 9.983, 3.9932], [7.9864, 7.9864, 7.9864], [7.9864, 9.983, 9.983], [9.983, 7.9864, 9.983], [9.983, 9.983, 7.9864]]}, "relaxed_by_dft_angstrom": {"symbols": ["Al", "Al", "Al", "Al", "Al", "Al", "Al", "Al", "Al", "Al", "Al", "Al", "Al", "Al", "Al", "Al", "Al", "Al", "Al", "Al", "Al", "Al", "Al", "Al", "Al", "Al", "Al", "Al", "Al", "Al", "Al", "Al", "Al", "Al", "Al", "Al", "Al", "Al", "Al", "Al", "Al", "Al", "Al", "Al", "Al", "Al", "Al", "Al", "Al", "Al", "Al", "Al", "Al", "Al", "Al", "Al", "Al", "Al", "Al", "Al", "Al", "Al", "Al", "Al", "Al", "Al", "Al", "Al", "Al", "Al", "Al", "Al", "Al", "Al", "Al", "Al", "Al", "Al", "Al", "Al", "Al", "Al", "Al", "Al", "Al", "Al", "Al", "Al", "Al", "Al", "Al", "Al", "Al", "Al", "Al", "Al", "Al", "Al", "Al", "Al", "Al", "Al", "Al", "Al", "Al", "Al", "Al", "Al"], "cell": [[11.9796, 0.0, 0.0], [0.0, 11.9796, 0.0], [0.0, 0.0, 11.9796]], "positions": [[0.0, 0.0, -0.0], [0.0, 1.9966, 1.9966], [1.9966, 0.0, 1.9966], [1.9966, 1.9966, -0.0], [0.0, 0.0, 3.9932], [0.0, 1.9966, 5.9898], [1.9966, 0.0, 5.9898], [1.9966, 1.9966, 3.9932], [0.0, 0.0, 7.9864], [0.0, 1.9966, 9.983], [1.9966, 0.0, 9.983], [1.9966, 1.9966, 7.9864], [0.0, 3.9932, -0.0], [0.0, 5.9898, 1.9966], [1.9966, 3.9932, 1.9966], [1.9966, 5.9898, -0.0], [0.0, 3.9932, 3.9932], [0.0, 5.9898, 5.9898], [1.9966, 3.9932, 5.9898], [1.9966, 5.9898, 3.9932], [0.0, 3.9932, 7.9864], [0.0, 5.9898, 9.983], [1.9966, 3.9932, 9.983], [1.9966, 5.9898, 7.9864], [0.0, 7.9864, -0.0], [0.0, 9.983, 1.9966], [1.9966, 7.9864, 1.9966], [1.9966, 9.983, -0.0], [0.0, 7.9864, 3.9932], [0.0, 9.983, 5.9898], [1.9966, 7.9864, 5.9898], [1.9966, 9.983, 3.9932], [0.0, 7.9864, 7.9864], [0.0, 9.983, 9.983], [1.9966, 7.9864, 9.983], [1.9966, 9.983, 7.9864], [3.9932, 0.0, -0.0], [3.9932, 1.9966, 1.9966], [5.9898, 0.0, 1.9966], [5.9898, 1.9966, -0.0], [3.9932, 0.0, 3.9932], [3.9932, 1.9966, 5.9898], [5.9898, 0.0, 5.9898], [5.9898, 1.9966, 3.9932], [3.9932, 0.0, 7.9864], [3.9932, 1.9966, 9.983], [5.9898, 0.0, 9.983], [5.9898, 1.9966, 7.9864], [3.9932, 3.9932, -0.0], [3.9932, 5.9898, 1.9966], [5.9898, 3.9932, 1.9966], [5.9898, 5.9898, -0.0], [3.9932, 3.9932, 3.9932], [3.9932, 5.9898, 5.9898], [5.9898, 3.9932, 5.9898], [5.9898, 5.9898, 3.9932], [3.9932, 3.9932, 7.9864], [3.9932, 5.9898, 9.983], [5.9898, 3.9932, 9.983], [5.9898, 5.9898, 7.9864], [3.9932, 7.9864, -0.0], [3.9932, 9.983, 1.9966], [5.9898, 7.9864, 1.9966], [5.9898, 9.983, -0.0], [3.9932, 7.9864, 3.9932], [3.9932, 9.983, 5.9898], [5.9898, 7.9864, 5.9898], [5.9898, 9.983, 3.9932], [3.9932, 7.9864, 7.9864], [3.9932, 9.983, 9.983], [5.9898, 7.9864, 9.983], [5.9898, 9.983, 7.9864], [7.9864, 0.0, -0.0], [7.9864, 1.9966, 1.9966], [9.983, 0.0, 1.9966], [9.983, 1.9966, -0.0], [7.9864, 0.0, 3.9932], [7.9864, 1.9966, 5.9898], [9.983, 0.0, 5.9898], [9.983, 1.9966, 3.9932], [7.9864, 0.0, 7.9864], [7.9864, 1.9966, 9.983], [9.983, 0.0, 9.983], [9.983, 1.9966, 7.9864], [7.9864, 3.9932, -0.0], [7.9864, 5.9898, 1.9966], [9.983, 3.9932, 1.9966], [9.983, 5.9898, -0.0], [7.9864, 3.9932, 3.9932], [7.9864, 5.9898, 5.9898], [9.983, 3.9932, 5.9898], [9.983, 5.9898, 3.9932], [7.9864, 3.9932, 7.9864], [7.9864, 5.9898, 9.983], [9.983, 3.9932, 9.983], [9.983, 5.9898, 7.9864], [7.9864, 7.9864, -0.0], [7.9864, 9.983, 1.9966], [9.983, 7.9864, 1.9966], [9.983, 9.983, -0.0], [7.9864, 7.9864, 3.9932], [7.9864, 9.983, 5.9898], [9.983, 7.9864, 5.9898], [9.983, 9.983, 3.9932], [7.9864, 7.9864, 7.9864], [7.9864, 9.983, 9.983], [9.983, 7.9864, 9.983], [9.983, 9.983, 7.9864]]}}, {"cell": "grain with one Br", "site": "in place of one Al, 12 neighbours at 2.92 Å and the next at 3.98", "energy_from_the_grain_eV": 0.0, "k_mesh": [8, 8, 8], "energy_eV": -60614.45837637704, "stress_GPa": [[-0.7214, 0.0, -0.0], [0.0, -0.7214, -0.0], [-0.0, -0.0, -0.7214]], "total_site_moment_bohr_magnetons": 0.0, "start_made_by": "relaxation in the learned potential PET-OMat", "start_angstrom": {"symbols": ["Br", "Al", "Al", "Al", "Al", "Al", "Al", "Al", "Al", "Al", "Al", "Al", "Al", "Al", "Al", "Al", "Al", "Al", "Al", "Al", "Al", "Al", "Al", "Al", "Al", "Al", "Al", "Al", "Al", "Al", "Al", "Al", "Al", "Al", "Al", "Al", "Al", "Al", "Al", "Al", "Al", "Al", "Al", "Al", "Al", "Al", "Al", "Al", "Al", "Al", "Al", "Al", "Al", "Al", "Al", "Al", "Al", "Al", "Al", "Al", "Al", "Al", "Al", "Al", "Al", "Al", "Al", "Al", "Al", "Al", "Al", "Al", "Al", "Al", "Al", "Al", "Al", "Al", "Al", "Al", "Al", "Al", "Al", "Al", "Al", "Al", "Al", "Al", "Al", "Al", "Al", "Al", "Al", "Al", "Al", "Al", "Al", "Al", "Al", "Al", "Al", "Al", "Al", "Al", "Al", "Al", "Al", "Al"], "cell": [[11.9796, 0.0, 0.0], [0.0, 11.9796, 0.0], [0.0, 0.0, 11.9796]], "positions": [[0.001142, 0.002503, 0.005775], [0.001142, 2.073568, 2.07684], [2.072206, 0.002503, 2.07684], [2.072206, 2.073568, 0.005775], [0.001142, 0.002503, 3.941258], [0.001142, 1.983715, 5.995575], [1.982354, 0.002503, 5.995575], [2.015669, 2.017031, 4.02], [0.001142, 0.002503, 8.049892], [0.001142, 2.073568, 9.91431], [2.072206, 0.002503, 9.91431], [2.015669, 2.017031, 7.97115], [0.001142, 3.937986, 0.005775], [0.001142, 5.992303, 1.986987], [2.015669, 4.016728, 2.020303], [1.982354, 5.992303, 0.005775], [0.001142, 4.016207, 4.019479], [0.001142, 5.992303, 5.995575], [1.998722, 3.999955, 5.995575], [1.998722, 5.992303, 4.003226], [0.001142, 4.016207, 7.971671], [0.001142, 5.992303, 10.004163], [2.015669, 4.016728, 9.970847], [1.998722, 5.992303, 7.987924], [0.001142, 8.04662, 0.005775], [0.001142, 9.911038, 2.07684], [2.015669, 7.967878, 2.020303], [2.072206, 9.911038, 0.005775], [0.001142, 7.968399, 4.019479], [0.001142, 10.000891, 5.995575], [1.998722, 7.984652, 5.995575], [2.015669, 9.967575, 4.02], [0.001142, 7.968399, 7.971671], [0.001142, 9.911038, 9.91431], [2.015669, 7.967878, 9.970847], [2.015669, 9.967575, 7.97115], [3.936625, 0.002503, 0.005775], [4.015367, 2.017031, 2.020303], [5.990942, 0.002503, 1.986987], [5.990942, 1.983715, 0.005775], [4.014845, 0.002503, 4.019479], [3.998593, 2.000084, 5.995575], [5.990942, 0.002503, 5.995575], [5.990942, 2.000084, 4.003226], [4.014845, 0.002503, 7.971671], [4.015367, 2.017031, 9.970847], [5.990942, 0.002503, 10.004163], [5.990942, 2.000084, 7.987924], [4.014845, 4.016207, 0.005775], [3.998593, 5.992303, 2.003356], [5.990942, 3.999955, 2.003356], [5.990942, 5.992303, 0.005775], [4.004583, 4.005944, 4.009216], [3.993042, 5.992303, 5.995575], [5.990942, 3.994403, 5.995575], [5.990942, 5.992303, 3.997675], [4.004583, 4.005944, 7.981934], [3.998593, 5.992303, 9.987794], [5.990942, 3.999955, 9.987794], [5.990942, 5.992303, 7.993475], [4.014845, 7.968399, 0.005775], [4.015367, 9.967575, 2.020303], [5.990942, 7.984652, 2.003356], [5.990942, 10.000891, 0.005775], [4.004583, 7.978662, 4.009216], [3.998593, 9.984522, 5.995575], [5.990942, 7.990203, 5.995575], [5.990942, 9.984522, 4.003226], [4.004583, 7.978662, 7.981934], [4.015367, 9.967575, 9.970847], [5.990942, 7.984652, 9.987794], [5.990942, 9.984522, 7.987924], [8.045258, 0.002503, 0.005775], [7.966517, 2.017031, 2.020303], [9.909677, 0.002503, 2.07684], [9.909677, 2.073568, 0.005775], [7.967038, 0.002503, 4.019479], [7.98329, 2.000084, 5.995575], [9.999529, 0.002503, 5.995575], [9.966214, 2.017031, 4.02], [7.967038, 0.002503, 7.971671], [7.966517, 2.017031, 9.970847], [9.909677, 0.002503, 9.91431], [9.966214, 2.017031, 7.97115], [7.967038, 4.016207, 0.005775], [7.98329, 5.992303, 2.003356], [9.966214, 4.016728, 2.020303], [9.999529, 5.992303, 0.005775], [7.9773, 4.005944, 4.009216], [7.988842, 5.992303, 5.995575], [9.983161, 3.999955, 5.995575], [9.983161, 5.992303, 4.003226], [7.9773, 4.005944, 7.981934], [7.98329, 5.992303, 9.987794], [9.966214, 4.016728, 9.970847], [9.983161, 5.992303, 7.987924], [7.967038, 7.968399, 0.005775], [7.966517, 9.967575, 2.020303], [9.966214, 7.967878, 2.020303], [9.909677, 9.911038, 0.005775], [7.9773, 7.978662, 4.009216], [7.98329, 9.984522, 5.995575], [9.983161, 7.984652, 5.995575], [9.966214, 9.967575, 4.02], [7.9773, 7.978662, 7.981934], [7.966517, 9.967575, 9.970847], [9.966214, 7.967878, 9.970847], [9.966214, 9.967575, 7.97115]]}, "relaxed_by_dft_angstrom": {"symbols": ["Br", "Al", "Al", "Al", "Al", "Al", "Al", "Al", "Al", "Al", "Al", "Al", "Al", "Al", "Al", "Al", "Al", "Al", "Al", "Al", "Al", "Al", "Al", "Al", "Al", "Al", "Al", "Al", "Al", "Al", "Al", "Al", "Al", "Al", "Al", "Al", "Al", "Al", "Al", "Al", "Al", "Al", "Al", "Al", "Al", "Al", "Al", "Al", "Al", "Al", "Al", "Al", "Al", "Al", "Al", "Al", "Al", "Al", "Al", "Al", "Al", "Al", "Al", "Al", "Al", "Al", "Al", "Al", "Al", "Al", "Al", "Al", "Al", "Al", "Al", "Al", "Al", "Al", "Al", "Al", "Al", "Al", "Al", "Al", "Al", "Al", "Al", "Al", "Al", "Al", "Al", "Al", "Al", "Al", "Al", "Al", "Al", "Al", "Al", "Al", "Al", "Al", "Al", "Al", "Al", "Al", "Al", "Al"], "cell": [[11.9796, 0.0, 0.0], [0.0, 11.9796, 0.0], [0.0, 0.0, 11.9796]], "positions": [[0.001142, 0.002503, 0.005775], [0.001142, 2.066088, 2.06936], [2.064727, 0.002503, 2.06936], [2.064727, 2.066088, 0.005775], [0.001142, 0.002503, 3.983272], [0.001142, 1.998097, 5.995575], [1.996736, 0.002503, 5.995575], [2.01203, 2.013392, 4.017375], [0.001142, 0.002503, 8.007878], [0.001142, 2.066088, 9.92179], [2.064727, 0.002503, 9.92179], [2.01203, 2.013392, 7.973775], [0.001142, 3.98, 0.005775], [0.001142, 5.992303, 2.001369], [2.01203, 4.014103, 2.016664], [1.996736, 5.992303, 0.005775], [0.001142, 4.006524, 4.009796], [0.001142, 5.992303, 5.995575], [1.997298, 3.998548, 5.995575], [1.997298, 5.992303, 4.00182], [0.001142, 4.006524, 7.981354], [0.001142, 5.992303, 9.989781], [2.01203, 4.014103, 9.974486], [1.997298, 5.992303, 7.98933], [0.001142, 8.004606, 0.005775], [0.001142, 9.918518, 2.06936], [2.01203, 7.970503, 2.016664], [2.064727, 9.918518, 0.005775], [0.001142, 7.978082, 4.009796], [0.001142, 9.986509, 5.995575], [1.997298, 7.986058, 5.995575], [2.01203, 9.971214, 4.017375], [0.001142, 7.978082, 7.981354], [0.001142, 9.918518, 9.92179], [2.01203, 7.970503, 9.974486], [2.01203, 9.971214, 7.973775], [3.978638, 0.002503, 0.005775], [4.012741, 2.013392, 2.016664], [5.990942, 0.002503, 2.001369], [5.990942, 1.998097, 0.005775], [4.005163, 0.002503, 4.009796], [3.997187, 1.998659, 5.995575], [5.990942, 0.002503, 5.995575], [5.990942, 1.998659, 4.00182], [4.005163, 0.002503, 7.981354], [4.012741, 2.013392, 9.974486], [5.990942, 0.002503, 9.989781], [5.990942, 1.998659, 7.98933], [4.005163, 4.006524, 0.005775], [3.997187, 5.992303, 2.001931], [5.990942, 3.998548, 2.001931], [5.990942, 5.992303, 0.005775], [4.000984, 4.002345, 4.005617], [3.993286, 5.992303, 5.995575], [5.990942, 3.994647, 5.995575], [5.990942, 5.992303, 3.997919], [4.000984, 4.002345, 7.985533], [3.997187, 5.992303, 9.989219], [5.990942, 3.998548, 9.989219], [5.990942, 5.992303, 7.993231], [4.005163, 7.978082, 0.005775], [4.012741, 9.971214, 2.016664], [5.990942, 7.986058, 2.001931], [5.990942, 9.986509, 0.005775], [4.000984, 7.982261, 4.005617], [3.997187, 9.985947, 5.995575], [5.990942, 7.989959, 5.995575], [5.990942, 9.985947, 4.00182], [4.000984, 7.982261, 7.985533], [4.012741, 9.971214, 9.974486], [5.990942, 7.986058, 9.989219], [5.990942, 9.985947, 7.98933], [8.003245, 0.002503, 0.005775], [7.969142, 2.013392, 2.016664], [9.917157, 0.002503, 2.06936], [9.917157, 2.066088, 0.005775], [7.976721, 0.002503, 4.009796], [7.984697, 1.998659, 5.995575], [9.985148, 0.002503, 5.995575], [9.969853, 2.013392, 4.017375], [7.976721, 0.002503, 7.981354], [7.969142, 2.013392, 9.974486], [9.917157, 0.002503, 9.92179], [9.969853, 2.013392, 7.973775], [7.976721, 4.006524, 0.005775], [7.984697, 5.992303, 2.001931], [9.969853, 4.014103, 2.016664], [9.985148, 5.992303, 0.005775], [7.9809, 4.002345, 4.005617], [7.988598, 5.992303, 5.995575], [9.984586, 3.998548, 5.995575], [9.984586, 5.992303, 4.00182], [7.9809, 4.002345, 7.985533], [7.984697, 5.992303, 9.989219], [9.969853, 4.014103, 9.974486], [9.984586, 5.992303, 7.98933], [7.976721, 7.978082, 0.005775], [7.969142, 9.971214, 2.016664], [9.969853, 7.970503, 2.016664], [9.917157, 9.918518, 0.005775], [7.9809, 7.982261, 4.005617], [7.984697, 9.985947, 5.995575], [9.984586, 7.986058, 5.995575], [9.969853, 9.971214, 4.017375], [7.9809, 7.982261, 7.985533], [7.969142, 9.971214, 9.974486], [9.969853, 7.970503, 9.974486], [9.969853, 9.971214, 7.973775]]}}, {"cell": "clean Σ5(210) tilt boundary", "dft_version": "0.2.0", "k_mesh": [6, 6, 3], "energy_eV": -47550.19484533505, "stress_GPa": [[1.1474, -0.0081, -0.0305], [-0.0081, 1.0438, -0.0202], [-0.0305, -0.0202, -0.1638]], "total_site_moment_bohr_magnetons": 0.0, "start_made_by": "relaxation in the learned potential PET-OMat", "start_angstrom": {"symbols": ["Al", "Al", "Al", "Al", "Al", "Al", "Al", "Al", "Al", "Al", "Al", "Al", "Al", "Al", "Al", "Al", "Al", "Al", "Al", "Al", "Al", "Al", "Al", "Al", "Al", "Al", "Al", "Al", "Al", "Al", "Al", "Al", "Al", "Al", "Al", "Al", "Al", "Al", "Al", "Al", "Al", "Al", "Al", "Al", "Al", "Al", "Al", "Al", "Al", "Al", "Al", "Al", "Al", "Al", "Al", "Al", "Al", "Al", "Al", "Al", "Al", "Al", "Al", "Al", "Al", "Al", "Al", "Al", "Al", "Al", "Al", "Al", "Al", "Al", "Al", "Al", "Al", "Al", "Al", "Al", "Al", "Al", "Al", "Al", "Al", "Al", "Al", "Al"], "cell": [[7.9864, 0.0, 0.0], [0.0, 8.929067, 0.0], [1.963323, -0.967316, 20.647925]], "positions": [[3.969121, 7.983656, 16.327994], [3.970422, 5.319845, 17.03033], [1.972177, 7.093885, 17.963649], [1.97211, 4.444408, 18.904418], [3.968736, 6.201106, 19.753597], [9.958331, -0.945847, 20.659217], [2.005004, 1.803582, 0.916911], [4.00163, 3.560279, 1.76609], [4.001562, 0.910802, 2.706859], [2.003317, 2.684842, 3.640178], [2.004619, 0.021032, 4.342514], [1.979569, 6.159783, 15.052795], [3.98274, 8.010216, 13.777139], [1.985715, 0.882248, 13.066823], [1.986866, 7.1207, 12.142896], [3.984285, 0.014464, 11.191094], [7.97837, 6.23461, 10.335254], [1.989455, 7.990224, 9.479414], [3.986874, 0.883988, 8.527612], [3.988024, 7.122439, 7.603685], [1.990999, -0.005528, 6.893369], [3.99417, 1.844905, 5.617713], [5.965721, 3.519122, 16.327994], [5.967022, 0.855312, 17.03033], [3.968777, 2.629352, 17.963649], [3.96871, -0.020125, 18.904418], [5.965336, 1.736572, 19.753597], [3.968531, 3.518686, 20.659217], [4.001604, 6.268115, 0.916911], [5.99823, 8.024813, 1.76609], [5.998162, 5.375336, 2.706859], [3.999917, 7.149376, 3.640178], [4.001219, 4.485565, 4.342514], [3.976169, 1.695249, 15.052795], [5.97934, 3.545683, 13.777139], [3.982315, 5.346782, 13.066823], [3.983466, 2.656167, 12.142896], [5.980885, 4.478997, 11.191094], [1.98857, 1.770077, 10.335254], [3.986055, 3.52569, 9.479414], [5.983474, 5.348521, 8.527612], [5.984624, 2.657906, 7.603685], [3.987599, 4.459005, 6.893369], [5.99077, 6.309438, 5.617713], [7.962321, 7.983656, 16.327994], [7.963622, 5.319845, 17.03033], [5.965377, 7.093885, 17.963649], [5.96531, 4.444408, 18.904418], [7.961936, 6.201106, 19.753597], [5.965131, -0.945847, 20.659217], [5.998204, 1.803582, 0.916911], [7.99483, 3.560279, 1.76609], [7.994762, 0.910802, 2.706859], [5.996517, 2.684842, 3.640178], [5.997819, 0.021032, 4.342514], [5.972769, 6.159783, 15.052795], [7.97594, 8.010216, 13.777139], [5.978915, 0.882248, 13.066823], [5.980066, 7.1207, 12.142896], [7.977485, 0.014464, 11.191094], [3.98517, 6.23461, 10.335254], [5.982655, 7.990224, 9.479414], [7.980074, 0.883988, 8.527612], [7.981224, 7.122439, 7.603685], [5.984199, -0.005528, 6.893369], [7.98737, 1.844905, 5.617713], [1.972521, 3.519122, 16.327994], [1.973822, 0.855312, 17.03033], [7.961977, 2.629352, 17.963649], [7.96191, -0.020125, 18.904418], [1.972136, 1.736572, 19.753597], [7.961731, 3.518686, 20.659217], [7.994804, 6.268115, 0.916911], [2.00503, 8.024813, 1.76609], [2.004962, 5.375336, 2.706859], [7.993117, 7.149376, 3.640178], [7.994419, 4.485565, 4.342514], [7.969369, 1.695249, 15.052795], [1.98614, 3.545683, 13.777139], [7.975515, 5.346782, 13.066823], [7.976666, 2.656167, 12.142896], [1.987685, 4.478997, 11.191094], [5.98177, 1.770077, 10.335254], [7.979255, 3.52569, 9.479414], [1.990274, 5.348521, 8.527612], [1.991424, 2.657906, 7.603685], [7.980799, 4.459005, 6.893369], [1.99757, 6.309438, 5.617713]]}, "relaxed_by_dft_angstrom": {"symbols": ["Al", "Al", "Al", "Al", "Al", "Al", "Al", "Al", "Al", "Al", "Al", "Al", "Al", "Al", "Al", "Al", "Al", "Al", "Al", "Al", "Al", "Al", "Al", "Al", "Al", "Al", "Al", "Al", "Al", "Al", "Al", "Al", "Al", "Al", "Al", "Al", "Al", "Al", "Al", "Al", "Al", "Al", "Al", "Al", "Al", "Al", "Al", "Al", "Al", "Al", "Al", "Al", "Al", "Al", "Al", "Al", "Al", "Al", "Al", "Al", "Al", "Al", "Al", "Al", "Al", "Al", "Al", "Al", "Al", "Al", "Al", "Al", "Al", "Al", "Al", "Al", "Al", "Al", "Al", "Al", "Al", "Al", "Al", "Al", "Al", "Al", "Al", "Al"], "cell": [[7.9864, 0.0, 0.0], [0.0, 8.929067, 0.0], [1.963323, -0.967316, 20.647925]], "positions": [[3.97259, 7.97898, 16.325213], [3.972203, 5.308927, 17.015453], [1.974022, 7.07277, 17.953382], [1.972997, 4.421212, 18.898987], [3.969067, 6.188509, 19.753048], [9.958331, -0.945848, 20.659217], [2.004673, 1.816178, 0.91746], [4.000743, 3.583476, 1.771521], [3.999718, 0.931918, 2.717126], [2.001537, 2.695761, 3.655055], [2.00115, 0.025707, 4.345295], [1.978063, 6.17674, 15.056726], [3.980667, 8.007582, 13.782592], [1.9841, 0.87279, 13.089037], [1.985766, 7.104908, 12.143829], [3.983712, 0.001213, 11.19996], [7.97837, 6.234611, 10.335254], [1.990027, 8.003474, 9.470548], [3.987973, 0.89978, 8.526679], [3.98964, 7.131898, 7.581471], [1.993072, -0.002894, 6.887916], [3.995676, 1.827947, 5.613782], [5.96919, 3.514447, 16.325213], [5.968803, 0.844393, 17.015453], [3.970622, 2.608236, 17.953382], [3.969597, -0.043322, 18.898987], [5.965667, 1.723976, 19.753048], [3.968531, 3.518686, 20.659217], [4.001273, 6.280712, 0.91746], [5.997343, 8.04801, 1.771521], [5.996318, 5.396451, 2.717126], [3.998137, 7.160294, 3.655055], [3.99775, 4.490241, 4.345295], [3.974663, 1.712207, 15.056726], [5.977267, 3.543048, 13.782592], [3.9807, 5.337323, 13.089037], [3.982366, 2.640374, 12.143829], [5.980312, 4.465747, 11.19996], [1.98857, 1.770077, 10.335254], [3.986627, 3.538941, 9.470548], [5.984573, 5.364313, 8.526679], [5.98624, 2.667364, 7.581471], [3.989672, 4.461639, 6.887916], [5.992276, 6.292481, 5.613782], [7.96579, 7.97898, 16.325213], [7.965403, 5.308927, 17.015453], [5.967222, 7.07277, 17.953382], [5.966197, 4.421212, 18.898987], [7.962267, 6.188509, 19.753048], [5.965131, -0.945848, 20.659217], [5.997873, 1.816178, 0.91746], [7.993943, 3.583476, 1.771521], [7.992918, 0.931918, 2.717126], [5.994737, 2.695761, 3.655055], [5.99435, 0.025707, 4.345295], [5.971263, 6.17674, 15.056726], [7.973867, 8.007582, 13.782592], [5.9773, 0.87279, 13.089037], [5.978966, 7.104908, 12.143829], [7.976912, 0.001213, 11.19996], [3.98517, 6.234611, 10.335254], [5.983227, 8.003474, 9.470548], [7.981173, 0.89978, 8.526679], [7.98284, 7.131898, 7.581471], [5.986272, -0.002894, 6.887916], [7.988876, 1.827947, 5.613782], [1.97599, 3.514447, 16.325213], [1.975603, 0.844393, 17.015453], [7.963822, 2.608236, 17.953382], [7.962797, -0.043322, 18.898987], [1.972467, 1.723976, 19.753048], [7.961731, 3.518686, 20.659217], [7.994473, 6.280712, 0.91746], [2.004143, 8.04801, 1.771521], [2.003118, 5.396451, 2.717126], [7.991337, 7.160294, 3.655055], [7.99095, 4.490241, 4.345295], [7.967863, 1.712207, 15.056726], [1.984067, 3.543048, 13.782592], [7.9739, 5.337323, 13.089037], [7.975566, 2.640374, 12.143829], [1.987112, 4.465747, 11.19996], [5.98177, 1.770077, 10.335254], [7.979827, 3.538941, 9.470548], [1.991373, 5.364313, 8.526679], [1.99304, 2.667364, 7.581471], [7.982872, 4.461639, 6.887916], [1.999076, 6.292481, 5.613782]]}}, {"cell": "Σ5(210) tilt boundary with one Br", "site": "in place of one Al, 1.4 Å from site 2, 1 neighbour at 2.44 Å and the next at 3.02", "energy_from_the_grain_eV": -1.928, "k_mesh": [6, 6, 3], "energy_eV": -49802.19126007274, "stress_GPa": [[-0.1311, 0.0007, -0.0214], [0.0007, -0.287, 0.0428], [-0.0214, 0.0428, -1.8036]], "total_site_moment_bohr_magnetons": 0.0, "start_made_by": "relaxation in the learned potential PET-OMat", "start_angstrom": {"symbols": ["Al", "Al", "Al", "Al", "Al", "Al", "Al", "Al", "Al", "Al", "Al", "Al", "Al", "Al", "Al", "Al", "Al", "Al", "Al", "Al", "Al", "Al", "Al", "Al", "Al", "Al", "Al", "Al", "Al", "Al", "Al", "Al", "Al", "Al", "Al", "Al", "Al", "Al", "Al", "Al", "Al", "Al", "Al", "Al", "Al", "Al", "Al", "Al", "Al", "Al", "Al", "Al", "Al", "Al", "Br", "Al", "Al", "Al", "Al", "Al", "Al", "Al", "Al", "Al", "Al", "Al", "Al", "Al", "Al", "Al", "Al", "Al", "Al", "Al", "Al", "Al", "Al", "Al", "Al", "Al", "Al", "Al", "Al", "Al", "Al", "Al", "Al", "Al"], "cell": [[7.9864, 0.0, 0.0], [0.0, 8.929067, 0.0], [1.963323, -0.967316, 20.647925]], "positions": [[3.965328, 8.010786, 16.335238], [3.971443, 5.333026, 16.97722], [1.968599, 7.109441, 17.943425], [1.961791, 4.464107, 18.862738], [3.96692, 6.228117, 19.691765], [9.941916, -0.891826, 20.646684], [2.001131, 1.831898, 0.888938], [3.995852, 3.635459, 1.701515], [4.086994, 0.952811, 2.825205], [2.000185, 2.700397, 3.469411], [1.997826, 0.024429, 4.328226], [1.970221, 6.195563, 15.086063], [4.002956, 8.015878, 13.807267], [1.986672, 0.856211, 13.134577], [1.990754, 7.090507, 12.23601], [4.002168, -0.002253, 11.247027], [7.960486, 6.21253, 10.459516], [1.994985, 8.020082, 9.618061], [4.034169, 0.848786, 8.526855], [3.917642, 7.126478, 7.769049], [2.001437, -0.023345, 6.934088], [3.533497, 2.042349, 5.656941], [5.976862, 3.54582, 16.313117], [5.969252, 0.875023, 16.996854], [3.971521, 2.631661, 17.907704], [3.967529, -0.00465, 18.882208], [5.964769, 1.756543, 19.720082], [3.964572, 3.540799, 20.544829], [4.026188, 6.334593, 0.817308], [5.994338, 8.118967, 1.847597], [5.99146, 5.497837, 2.759467], [3.927684, 7.204024, 3.502753], [3.749853, 4.608408, 4.289934], [3.973748, 1.732395, 15.067266], [5.980605, 3.549343, 13.787152], [3.982833, 5.332449, 13.167153], [3.986748, 2.626787, 12.17962], [5.984489, 4.451688, 11.229308], [1.992313, 1.745485, 10.402095], [4.025109, 3.532416, 9.51985], [5.990052, 5.329946, 8.444342], [5.985823, 2.601964, 7.706441], [3.710487, 4.564485, 6.931974], [5.992161, 4.254128, 5.641042], [7.964929, 8.013652, 16.329444], [7.959932, 5.345531, 17.00203], [5.965946, 7.111066, 17.937831], [5.971485, 4.462551, 18.853821], [7.95829, 6.252309, 19.735425], [5.97503, -0.892209, 20.644054], [5.994427, 1.827506, 0.861378], [7.988891, 3.632808, 1.70556], [7.893015, 0.955737, 2.832216], [5.985117, 2.859488, 3.398295], [5.980758, -1.246047, 5.682847], [5.975392, 6.209441, 15.072506], [7.958201, 8.013979, 13.802667], [5.979788, 0.876541, 13.134705], [5.981895, 7.105714, 12.162809], [7.966995, -0.003201, 11.243529], [4.012042, 6.213427, 10.46168], [5.98911, 7.981111, 9.420701], [7.941487, 0.849681, 8.518166], [8.065648, 7.125807, 7.770404], [6.005404, 1.189216, 5.397468], [8.469762, 2.044881, 5.654962], [1.960737, 3.54539, 16.338098], [1.969397, 0.874814, 17.003058], [7.956872, 2.643257, 17.947296], [7.960285, -0.004284, 18.871166], [1.967364, 1.756785, 19.722402], [7.957869, 3.561262, 20.630431], [7.961739, 6.335107, 0.82053], [1.99981, 8.125389, 1.669273], [1.998045, 5.455353, 2.454817], [8.055948, 7.204731, 3.50406], [8.22733, 4.607344, 4.290959], [7.966625, 1.730512, 15.068012], [1.985989, 3.516214, 13.823548], [7.975423, 5.331316, 13.157713], [7.978214, 2.624616, 12.178203], [1.991604, 4.432897, 11.320186], [5.986283, 1.721511, 10.386659], [7.949862, 3.530349, 9.518168], [1.996612, 5.380745, 8.815416], [1.999782, 2.653453, 7.821482], [8.272492, 4.562247, 6.933116], [1.997233, 6.445911, 5.606608]]}, "relaxed_by_dft_angstrom": {"symbols": ["Al", "Al", "Al", "Al", "Al", "Al", "Al", "Al", "Al", "Al", "Al", "Al", "Al", "Al", "Al", "Al", "Al", "Al", "Al", "Al", "Al", "Al", "Al", "Al", "Al", "Al", "Al", "Al", "Al", "Al", "Al", "Al", "Al", "Al", "Al", "Al", "Al", "Al", "Al", "Al", "Al", "Al", "Al", "Al", "Al", "Al", "Al", "Al", "Al", "Al", "Al", "Al", "Al", "Al", "Br", "Al", "Al", "Al", "Al", "Al", "Al", "Al", "Al", "Al", "Al", "Al", "Al", "Al", "Al", "Al", "Al", "Al", "Al", "Al", "Al", "Al", "Al", "Al", "Al", "Al", "Al", "Al", "Al", "Al", "Al", "Al", "Al", "Al"], "cell": [[7.9864, 0.0, 0.0], [0.0, 8.929067, 0.0], [1.963323, -0.967316, 20.647925]], "positions": [[3.963897, 8.011898, 16.341404], [3.970347, 5.336131, 16.99676], [1.967777, 7.107102, 17.943469], [1.96021, 4.472678, 18.869763], [3.967346, 6.237501, 19.705537], [9.945376, -0.894917, 20.637249], [2.000005, 1.837112, 0.88483], [3.990016, 3.630053, 1.693571], [4.072725, 0.953894, 2.777613], [2.001166, 2.729517, 3.459412], [2.003572, 0.042096, 4.327931], [1.975198, 6.183927, 15.079365], [3.988676, 8.005734, 13.813111], [1.989468, 0.865008, 13.108554], [1.992148, 7.093717, 12.219196], [4.003635, -0.000194, 11.250878], [7.960789, 6.216936, 10.455619], [1.992024, 8.020596, 9.604913], [4.024059, 0.854145, 8.549605], [3.918971, 7.12699, 7.793303], [1.994117, -0.014241, 6.936826], [3.532001, 2.06764, 5.647331], [5.969045, 3.545326, 16.320385], [5.968762, 0.873008, 16.994102], [3.969666, 2.637959, 17.918617], [3.966356, -0.001529, 18.891363], [5.959269, 1.768679, 19.700946], [3.96658, 3.550702, 20.569697], [4.018028, 6.323937, 0.82251], [5.994672, 8.113704, 1.824858], [5.994965, 5.460969, 2.721359], [3.927168, 7.203763, 3.474951], [3.779747, 4.611665, 4.288236], [3.976294, 1.725286, 15.068466], [5.984281, 3.54151, 13.797497], [3.985645, 5.333644, 13.151308], [3.986081, 2.632397, 12.205496], [5.983934, 4.463572, 11.239813], [1.99235, 1.75338, 10.401844], [4.011458, 3.521761, 9.543267], [5.986799, 5.30294, 8.495061], [5.983794, 2.584721, 7.73758], [3.75319, 4.559473, 6.950936], [5.990898, 4.200076, 5.63255], [7.96452, 8.005213, 16.322177], [7.9622, 5.340749, 17.000022], [5.965215, 7.11195, 17.937687], [5.97175, 4.471843, 18.862523], [7.95661, 6.256591, 19.733716], [5.969994, -0.893368, 20.638388], [5.995666, 1.834615, 0.826672], [7.997948, 3.631099, 1.694636], [7.916728, 0.953257, 2.77882], [5.992708, 2.830032, 3.367889], [5.982541, -1.237236, 5.668618], [5.98005, 6.193732, 15.08011], [7.975931, 8.007623, 13.799133], [5.980548, 0.869907, 13.141739], [5.982537, 7.110121, 12.182738], [7.964682, 0.000683, 11.244854], [4.01075, 6.217207, 10.453896], [5.986327, 7.993376, 9.454699], [7.948131, 0.853882, 8.546613], [8.053322, 7.126214, 7.79069], [5.994384, 1.189339, 5.4006], [8.453643, 2.066289, 5.647921], [1.967063, 3.534676, 16.335628], [1.968504, 0.871014, 17.008359], [7.957371, 2.647234, 17.934492], [7.959486, -0.000437, 18.861834], [1.971788, 1.768227, 19.705132], [7.956831, 3.566212, 20.623328], [7.96919, 6.324994, 0.823609], [2.000699, 8.120535, 1.681995], [2.000684, 5.457451, 2.487599], [8.062448, 7.204822, 3.475674], [8.20565, 4.611601, 4.287276], [7.970974, 1.715179, 15.068869], [1.988492, 3.522562, 13.820079], [7.98027, 5.331969, 13.147953], [7.981117, 2.632806, 12.199157], [1.992938, 4.444544, 11.295539], [5.984052, 1.73686, 10.425724], [7.960444, 3.519423, 9.536739], [1.993335, 5.378395, 8.778088], [1.994534, 2.663934, 7.825876], [8.228312, 4.558761, 6.946983], [1.997558, 6.441302, 5.616454]]}}, {"cell": "Σ5(210) tilt boundary with one Br", "site": "interstitial, 2 neighbours at 2.56–2.60 Å and the next at 3.01", "energy_from_the_grain_eV": -1.522, "k_mesh": [6, 6, 3], "energy_eV": -50342.09020981412, "stress_GPa": [[-0.1781, -0.0041, -0.021], [-0.0041, -0.767, -0.0802], [-0.021, -0.0802, -2.396]], "total_site_moment_bohr_magnetons": 0.0, "start_made_by": "relaxation in the learned potential PET-OMat", "start_angstrom": {"symbols": ["Al", "Al", "Al", "Al", "Al", "Al", "Al", "Al", "Al", "Al", "Al", "Al", "Al", "Al", "Al", "Al", "Al", "Al", "Al", "Al", "Al", "Al", "Al", "Al", "Al", "Al", "Al", "Al", "Al", "Al", "Al", "Al", "Al", "Al", "Al", "Al", "Al", "Al", "Al", "Al", "Al", "Al", "Al", "Al", "Al", "Al", "Al", "Al", "Al", "Al", "Al", "Al", "Al", "Al", "Al", "Al", "Al", "Al", "Al", "Al", "Al", "Al", "Al", "Al", "Al", "Al", "Al", "Al", "Al", "Al", "Al", "Al", "Al", "Al", "Al", "Al", "Al", "Al", "Al", "Al", "Al", "Al", "Al", "Al", "Al", "Al", "Al", "Al", "Br"], "cell": [[7.9864, 0.0, 0.0], [0.0, 8.929067, 0.0], [1.963323, -0.967316, 20.647925]], "positions": [[3.950007, 8.025029, 16.333545], [3.955175, 5.345895, 16.973062], [1.953809, 7.114002, 17.922077], [1.949944, 4.469713, 18.854796], [3.950707, 6.239174, 19.684606], [9.930939, -0.899654, 20.603083], [1.985876, 1.868195, 0.861043], [3.963801, 3.633536, 1.686705], [3.959452, 0.965672, 2.660605], [1.983583, 2.67736, 3.598662], [1.980057, 0.018993, 4.333839], [1.95679, 6.223717, 15.087272], [3.973394, 8.048567, 13.816323], [1.970217, 0.899456, 13.144436], [1.974534, 7.138439, 12.231166], [3.983564, 0.02637, 11.259444], [7.950658, 6.26472, 10.4733], [1.978903, 8.051112, 9.596219], [3.962007, 0.911905, 8.589634], [3.884816, 7.135642, 7.776395], [1.982487, -0.016556, 6.909559], [3.890619, 1.799763, 5.614013], [5.956219, 3.559463, 16.32014], [5.952428, 0.883551, 16.97739], [3.954879, 2.640669, 17.902056], [3.952006, 0.005073, 18.868517], [5.945189, 1.766854, 19.693221], [3.949733, 3.555063, 20.536521], [4.000741, 6.333771, 0.807006], [5.97773, 8.100073, 1.789687], [5.974907, 5.458279, 2.668293], [3.913144, 7.18756, 3.479902], [3.787965, 4.555188, 4.289195], [3.950633, 1.760296, 15.073789], [5.964447, 3.581363, 13.804336], [3.96761, 5.368139, 13.177496], [3.963623, 2.663169, 12.210894], [5.967008, 4.493882, 11.259643], [1.976637, 1.79654, 10.412015], [3.946045, 3.571014, 9.572485], [5.972315, 5.415526, 8.587761], [5.971619, 2.776521, 7.940311], [3.753151, 4.511052, 6.950629], [5.97391, 3.837232, 5.644808], [7.947284, 8.019551, 16.320951], [7.944368, 5.352159, 16.989941], [5.948127, 7.116188, 17.918216], [5.95215, 4.469076, 18.847227], [7.942498, 6.247598, 19.70691], [5.95394, -0.900412, 20.602496], [5.978141, 1.826301, 0.795677], [7.99182, 3.63429, 1.687521], [7.993709, 0.967786, 2.659449], [5.974165, 2.801143, 3.338292], [5.975689, 0.339755, 4.304574], [5.956607, 6.233662, 15.072508], [7.953943, 8.047738, 13.807698], [5.962018, 0.899932, 13.173229], [5.964496, 7.146294, 12.186795], [7.951704, 0.026368, 11.255337], [3.988091, 6.264394, 10.473479], [5.971561, 8.042856, 9.435963], [7.984792, 0.914833, 8.589473], [8.062757, 7.138237, 7.77799], [5.978006, 0.360884, 6.899503], [8.064019, 1.800007, 5.610466], [1.948951, 3.558582, 16.339868], [1.953342, 0.883071, 16.990628], [7.940905, 2.648207, 17.928719], [7.942945, -0.002003, 18.842005], [1.954973, 1.76723, 19.69545], [7.942056, 3.56273, 20.606124], [7.956288, 6.335116, 0.808735], [1.984455, 8.112677, 1.670322], [1.982147, 5.427046, 2.483457], [8.036658, 7.188006, 3.479857], [8.154486, 4.553125, 4.289799], [7.9557, 1.75881, 15.07542], [1.96919, 3.562999, 13.832365], [7.958209, 5.367753, 13.171646], [7.96756, 2.661133, 12.210303], [1.974893, 4.493199, 11.343725], [5.968224, 1.763834, 10.482655], [7.994768, 3.57164, 9.573845], [1.97934, 5.378601, 8.791259], [1.980792, 2.623012, 7.658282], [8.192435, 4.511323, 6.953059], [1.978472, 6.386707, 5.607817], [5.969886, 6.919037, 5.682743]]}, "relaxed_by_dft_angstrom": {"symbols": ["Al", "Al", "Al", "Al", "Al", "Al", "Al", "Al", "Al", "Al", "Al", "Al", "Al", "Al", "Al", "Al", "Al", "Al", "Al", "Al", "Al", "Al", "Al", "Al", "Al", "Al", "Al", "Al", "Al", "Al", "Al", "Al", "Al", "Al", "Al", "Al", "Al", "Al", "Al", "Al", "Al", "Al", "Al", "Al", "Al", "Al", "Al", "Al", "Al", "Al", "Al", "Al", "Al", "Al", "Al", "Al", "Al", "Al", "Al", "Al", "Al", "Al", "Al", "Al", "Al", "Al", "Al", "Al", "Al", "Al", "Al", "Al", "Al", "Al", "Al", "Al", "Al", "Al", "Al", "Al", "Al", "Al", "Al", "Al", "Al", "Al", "Al", "Al", "Br"], "cell": [[7.9864, 0.0, 0.0], [0.0, 8.929067, 0.0], [1.963323, -0.967316, 20.647925]], "positions": [[3.950644, 8.012818, 16.333842], [3.957098, 5.33765, 16.978335], [1.95416, 7.105344, 17.920598], [1.949244, 4.469774, 18.852619], [3.951358, 6.240053, 19.687774], [9.932588, -0.905845, 20.598958], [1.985712, 1.863049, 0.852637], [3.964597, 3.628116, 1.676957], [3.960544, 0.961421, 2.648248], [1.983935, 2.686829, 3.586939], [1.985561, 0.036069, 4.332457], [1.960724, 6.20333, 15.07775], [3.966777, 8.04058, 13.81771], [1.970847, 0.899348, 13.135577], [1.973417, 7.136293, 12.226593], [3.982798, 0.029702, 11.264132], [7.946961, 6.262101, 10.477588], [1.974329, 8.051061, 9.600679], [3.953778, 0.916427, 8.600925], [3.870206, 7.131771, 7.817362], [1.976548, -0.005086, 6.913992], [3.934985, 1.851177, 5.622823], [5.954724, 3.543308, 16.319579], [5.950997, 0.87396, 16.979232], [3.956115, 2.636809, 17.905084], [3.952607, 0.002432, 18.865809], [5.945831, 1.765443, 19.688292], [3.950238, 3.549963, 20.546221], [3.999743, 6.320421, 0.800387], [5.978235, 8.087655, 1.773297], [5.97696, 5.429915, 2.659956], [3.886427, 7.179592, 3.440774], [3.791882, 4.558734, 4.286755], [3.949962, 1.750612, 15.069723], [5.965921, 3.569619, 13.806538], [3.967834, 5.363507, 13.167792], [3.965399, 2.662056, 12.222232], [5.966145, 4.497058, 11.266779], [1.974883, 1.803807, 10.421639], [3.949678, 3.572231, 9.583001], [5.968522, 5.388389, 8.598608], [5.969184, 2.769033, 7.927767], [3.766998, 4.51654, 6.95611], [5.973298, 3.932625, 5.634111], [7.949015, 8.013335, 16.321349], [7.944706, 5.344378, 16.978164], [5.949414, 7.108278, 17.917771], [5.953467, 4.468673, 18.846403], [7.942379, 6.241113, 19.696154], [5.953094, -0.905986, 20.599157], [5.979754, 1.824621, 0.80099], [7.991867, 3.6284, 1.677928], [7.996109, 0.962264, 2.648099], [5.977509, 2.795917, 3.334559], [5.978804, 0.345961, 4.297062], [5.960686, 6.220641, 15.073902], [7.962816, 8.038927, 13.809427], [5.963377, 0.896325, 13.174225], [5.965675, 7.140909, 12.208438], [7.950437, 0.030207, 11.263822], [3.988633, 6.261434, 10.475665], [5.968108, 8.038205, 9.46725], [7.98594, 0.918276, 8.602526], [8.067391, 7.133211, 7.817872], [5.973099, 0.344369, 6.937869], [8.015202, 1.851186, 5.620751], [1.952607, 3.543251, 16.339892], [1.955932, 0.873687, 16.994249], [7.942059, 2.644561, 17.926082], [7.94368, -0.003308, 18.848426], [1.955622, 1.765906, 19.6895], [7.942928, 3.556343, 20.599025], [7.957096, 6.321732, 0.803498], [1.984886, 8.105762, 1.662216], [1.984098, 5.417479, 2.487976], [8.067387, 7.181889, 3.443126], [8.159174, 4.559831, 4.287434], [7.963575, 1.746917, 15.072608], [1.970356, 3.555893, 13.833224], [7.961215, 5.362495, 13.166514], [7.966516, 2.662597, 12.218403], [1.973986, 4.491157, 11.329401], [5.966888, 1.770158, 10.476661], [7.987165, 3.573709, 9.58156], [1.975866, 5.372941, 8.771465], [1.977015, 2.637232, 7.672153], [8.175165, 4.517463, 6.955967], [1.978497, 6.403927, 5.621025], [5.962247, 7.053848, 5.653688]]}}, {"cell": "Σ5(210) tilt boundary with one Br", "site": "in place of one Al, 0.5 Å from site 2, 12 neighbours at 2.70–3.39 Å and the next at 3.99", "energy_from_the_grain_eV": -1.51, "k_mesh": [6, 6, 3], "energy_eV": -49801.83148360126, "stress_GPa": [[0.4451, -0.003, -0.0315], [-0.003, 0.0018, -0.0249], [-0.0315, -0.0249, -1.3501]], "total_site_moment_bohr_magnetons": 0.0, "start_made_by": "relaxation in the learned potential PET-OMat", "start_angstrom": {"symbols": ["Al", "Al", "Al", "Al", "Al", "Al", "Al", "Al", "Al", "Al", "Al", "Al", "Al", "Al", "Al", "Al", "Al", "Al", "Al", "Al", "Al", "Al", "Al", "Al", "Al", "Al", "Al", "Al", "Al", "Al", "Al", "Al", "Al", "Al", "Al", "Al", "Al", "Al", "Al", "Al", "Al", "Al", "Al", "Br", "Al", "Al", "Al", "Al", "Al", "Al", "Al", "Al", "Al", "Al", "Al", "Al", "Al", "Al", "Al", "Al", "Al", "Al", "Al", "Al", "Al", "Al", "Al", "Al", "Al", "Al", "Al", "Al", "Al", "Al", "Al", "Al", "Al", "Al", "Al", "Al", "Al", "Al", "Al", "Al", "Al", "Al", "Al", "Al"], "cell": [[7.9864, 0.0, 0.0], [0.0, 8.929067, 0.0], [1.963323, -0.967316, 20.647925]], "positions": [[3.969129, 7.974149, 16.32965], [3.972613, 5.300099, 16.993835], [1.972432, 7.068733, 17.940372], [1.970793, 4.418967, 18.875311], [3.970314, 6.191314, 19.716841], [9.943966, -0.947071, 20.640528], [2.007143, 1.808935, 0.877109], [4.00195, 3.569937, 1.732898], [3.99774, 0.936632, 2.70294], [2.004201, 2.641348, 3.598325], [2.00546, -0.003563, 4.343819], [1.972899, 6.180346, 15.07826], [3.992087, 8.016044, 13.800329], [1.983629, 0.866487, 13.127817], [1.986241, 7.111956, 12.197279], [4.004285, 0.001354, 11.224963], [7.973842, 6.232556, 10.419795], [1.989266, 8.017059, 9.545868], [3.981057, 0.911022, 8.552912], [3.92933, 7.121872, 7.720587], [1.986996, -0.023016, 6.905345], [3.970135, 1.852501, 5.621258], [5.972292, 3.509588, 16.326278], [5.967084, 0.837551, 17.006149], [3.970816, 2.59702, 17.92979], [3.970822, -0.049259, 18.883057], [5.970518, 1.715807, 19.729681], [3.969788, 3.502926, 20.588102], [4.009779, 6.278155, 0.850027], [6.000018, 8.03637, 1.821669], [5.998859, 5.374488, 2.665199], [3.950125, 7.142173, 3.529937], [3.872174, 4.469327, 4.316775], [3.975507, 1.71325, 15.068743], [5.977304, 3.544714, 13.798545], [3.981196, 5.337855, 13.138823], [3.984317, 2.634953, 12.177615], [5.980115, 4.459744, 11.237897], [1.988099, 1.764183, 10.394211], [3.983115, 3.530963, 9.520778], [5.983242, 5.350164, 8.584965], [5.98379, 2.781219, 7.585965], [3.858065, 4.447294, 6.926161], [5.979833, 6.375878, 5.625915], [7.963646, 7.980759, 16.334229], [7.96241, 5.307669, 17.008175], [5.966793, 7.068787, 17.938919], [5.970575, 4.4179, 18.872781], [7.963152, 6.192646, 19.741073], [5.983464, -0.94777, 20.640691], [6.000371, 1.803446, 0.919809], [7.997224, 3.570251, 1.732061], [8.001895, 0.938878, 2.701856], [5.995859, 2.800652, 3.661826], [5.998737, 0.198313, 4.338871], [5.971569, 6.186989, 15.06718], [7.963448, 8.013575, 13.80363], [5.978212, 0.877245, 13.107005], [5.979824, 7.110479, 12.159791], [7.956915, 0.000554, 11.227935], [3.989158, 6.232635, 10.418883], [5.982417, 7.997583, 9.427738], [7.984588, 0.912715, 8.558135], [8.037786, 7.120921, 7.723754], [5.987699, 0.180166, 6.905109], [8.013624, 1.853801, 5.620178], [1.968276, 3.511582, 16.334414], [1.975, 0.838646, 17.004728], [7.961726, 2.599569, 17.943767], [7.964007, -0.045056, 18.89243], [1.969977, 1.715834, 19.728201], [7.96296, 3.508267, 20.630503], [7.989806, 6.278912, 0.85099], [2.005745, 8.058258, 1.713699], [2.005578, 5.361437, 2.57248], [8.04618, 7.145501, 3.531802], [8.117698, 4.470381, 4.315916], [7.963688, 1.714134, 15.070814], [1.98477, 3.534218, 13.809971], [7.973137, 5.336431, 13.136818], [7.974346, 2.634768, 12.178915], [1.987743, 4.458065, 11.281818], [5.981505, 1.765713, 10.344523], [7.983158, 3.532113, 9.522759], [1.990483, 5.333831, 8.682202], [1.991153, 2.619544, 7.650861], [8.108739, 4.446849, 6.927618], [1.993079, 6.33608, 5.62025]]}, "relaxed_by_dft_angstrom": {"symbols": ["Al", "Al", "Al", "Al", "Al", "Al", "Al", "Al", "Al", "Al", "Al", "Al", "Al", "Al", "Al", "Al", "Al", "Al", "Al", "Al", "Al", "Al", "Al", "Al", "Al", "Al", "Al", "Al", "Al", "Al", "Al", "Al", "Al", "Al", "Al", "Al", "Al", "Al", "Al", "Al", "Al", "Al", "Al", "Br", "Al", "Al", "Al", "Al", "Al", "Al", "Al", "Al", "Al", "Al", "Al", "Al", "Al", "Al", "Al", "Al", "Al", "Al", "Al", "Al", "Al", "Al", "Al", "Al", "Al", "Al", "Al", "Al", "Al", "Al", "Al", "Al", "Al", "Al", "Al", "Al", "Al", "Al", "Al", "Al", "Al", "Al", "Al", "Al"], "cell": [[7.9864, 0.0, 0.0], [0.0, 8.929067, 0.0], [1.963323, -0.967316, 20.647925]], "positions": [[3.97136, 7.966917, 16.332463], [3.974293, 5.294748, 16.995839], [1.972865, 7.063266, 17.939357], [1.971215, 4.416549, 18.87188], [3.970574, 6.1951, 19.715099], [9.946503, -0.948341, 20.636078], [2.004902, 1.811578, 0.883822], [3.996763, 3.570553, 1.725009], [3.985964, 0.934577, 2.686412], [2.003755, 2.662178, 3.621991], [2.005103, 0.002734, 4.342188], [1.976604, 6.160155, 15.073232], [3.99371, 8.007482, 13.803127], [1.983994, 0.865477, 13.115754], [1.985848, 7.1075, 12.206746], [4.000453, -0.001782, 11.225609], [7.976261, 6.219632, 10.439393], [1.987158, 8.003996, 9.562485], [3.9734, 0.894392, 8.555799], [3.892832, 7.093339, 7.772507], [1.987288, -0.038842, 6.902039], [3.991622, 1.849006, 5.61915], [5.97088, 3.494413, 16.324982], [5.969561, 0.82744, 17.007264], [3.973619, 2.592015, 17.934173], [3.970148, -0.047442, 18.88574], [5.971216, 1.71624, 19.730025], [3.969563, 3.499542, 20.594306], [4.004375, 6.27029, 0.835607], [5.998145, 8.043, 1.796618], [5.996865, 5.380982, 2.644805], [3.916865, 7.136226, 3.484443], [3.90495, 4.482639, 4.319595], [3.976335, 1.700055, 15.066477], [5.979532, 3.520094, 13.799551], [3.982446, 5.328295, 13.138357], [3.984297, 2.626604, 12.178484], [5.97906, 4.453435, 11.24411], [1.987223, 1.759806, 10.385944], [3.977866, 3.522165, 9.53063], [5.980171, 5.343434, 8.615078], [5.983764, 2.789508, 7.640983], [3.877735, 4.447269, 6.923675], [5.986542, 6.775906, 5.659947], [7.966998, 7.968323, 16.331339], [7.964864, 5.296247, 17.000122], [5.969733, 7.063912, 17.939341], [5.970445, 4.416671, 18.869378], [7.962922, 6.188846, 19.731378], [5.978224, -0.948489, 20.63653], [5.999529, 1.804686, 0.908464], [7.999035, 3.570241, 1.725704], [8.009279, 0.935353, 2.687734], [5.995373, 2.813445, 3.6073], [5.996175, 0.252107, 4.315009], [5.977719, 6.167758, 15.075258], [7.963331, 8.00549, 13.801779], [5.979168, 0.860646, 13.098989], [5.979501, 7.099107, 12.172251], [7.959154, -0.001735, 11.227006], [3.984533, 6.219623, 10.438795], [5.980944, 7.999988, 9.452907], [7.990522, 0.893577, 8.559528], [8.069821, 7.093239, 7.772337], [5.984988, 0.237924, 6.915756], [7.990802, 1.848263, 5.619882], [1.975103, 3.495412, 16.335051], [1.975946, 0.828671, 17.009334], [7.963291, 2.593187, 17.940303], [7.964555, -0.048237, 18.888866], [1.969302, 1.716397, 19.728135], [7.963256, 3.507626, 20.625454], [7.992582, 6.270833, 0.837556], [2.004835, 8.051015, 1.701112], [2.004866, 5.34829, 2.578081], [8.077022, 7.137411, 3.485957], [8.086798, 4.483725, 4.318529], [7.970393, 1.693756, 15.06536], [1.983922, 3.521655, 13.812239], [7.973681, 5.327734, 13.136557], [7.974972, 2.628016, 12.175424], [1.986942, 4.448025, 11.281894], [5.980622, 1.761342, 10.352989], [7.98492, 3.522758, 9.529697], [1.987861, 5.30751, 8.681399], [1.989466, 2.618992, 7.629416], [8.087242, 4.444565, 6.922914], [1.996222, 6.339259, 5.617606]]}}, {"cell": "Σ5(210) tilt boundary with one Br", "site": "in place of one Al, 0.7 Å from site 3, 5 neighbours at 2.75–2.84 Å and the next at 3.22", "energy_from_the_grain_eV": -1.399, "k_mesh": [6, 6, 3], "energy_eV": -49801.750136422306, "stress_GPa": [[0.5644, 0.0002, -0.0305], [0.0002, 0.156, 0.1969], [-0.0305, 0.1969, -1.0336]], "total_site_moment_bohr_magnetons": 0.0, "start_made_by": "relaxation in the learned potential PET-OMat", "start_angstrom": {"symbols": ["Al", "Al", "Al", "Al", "Al", "Al", "Al", "Al", "Al", "Al", "Al", "Al", "Al", "Al", "Al", "Al", "Al", "Al", "Al", "Al", "Al", "Al", "Al", "Br", "Al", "Al", "Al", "Al", "Al", "Al", "Al", "Al", "Al", "Al", "Al", "Al", "Al", "Al", "Al", "Al", "Al", "Al", "Al", "Al", "Al", "Al", "Al", "Al", "Al", "Al", "Al", "Al", "Al", "Al", "Al", "Al", "Al", "Al", "Al", "Al", "Al", "Al", "Al", "Al", "Al", "Al", "Al", "Al", "Al", "Al", "Al", "Al", "Al", "Al", "Al", "Al", "Al", "Al", "Al", "Al", "Al", "Al", "Al", "Al", "Al", "Al", "Al", "Al"], "cell": [[7.9864, 0.0, 0.0], [0.0, 8.929067, 0.0], [1.963323, -0.967316, 20.647925]], "positions": [[3.869572, 7.832868, 16.358163], [3.9318, 5.244146, 17.071365], [1.981884, 6.967379, 18.082203], [1.980654, 4.330977, 18.944416], [3.99098, 6.120777, 19.814911], [9.9643, -0.985851, 20.703352], [2.005758, 1.774998, 0.958262], [4.005907, 3.544745, 1.802009], [4.004145, 0.894216, 2.739103], [2.007938, 2.666785, 3.679115], [2.005277, 0.000371, 4.368959], [1.97472, 6.13514, 15.047528], [3.953404, 8.091867, 13.811763], [1.977635, 0.93008, 12.97743], [1.979033, 7.159543, 12.157776], [3.982865, 0.046198, 11.185983], [7.967566, 6.291313, 10.333498], [1.984383, 8.047661, 9.475342], [3.982869, 0.943686, 8.525025], [3.985048, 7.17103, 7.581639], [1.986592, 0.031163, 6.902315], [3.992766, 1.827057, 5.630021], [5.981298, 3.622941, 16.335544], [5.960162, 0.727606, 16.385844], [3.959, 2.578319, 18.008701], [3.957887, -0.098546, 18.922255], [5.973167, 1.6699, 19.789096], [3.972462, 3.481862, 20.7186], [4.006938, 6.245474, 0.965629], [5.994982, 8.017198, 1.80562], [5.999501, 5.366625, 2.754603], [4.000936, 7.133152, 3.690079], [4.000703, 4.462332, 4.369741], [3.830722, 1.875961, 14.885064], [5.969247, 3.57321, 13.792607], [3.991517, 5.412959, 13.08731], [3.974881, 2.719959, 12.100144], [5.97417, 4.528928, 11.209861], [1.982025, 1.828657, 10.29903], [3.985642, 3.590741, 9.459887], [5.978527, 5.408707, 8.536977], [5.981236, 2.704506, 7.577019], [3.985417, 4.500366, 6.901949], [5.989754, 6.29489, 5.638658], [8.079336, 7.836408, 16.36144], [8.020825, 5.245841, 17.075302], [5.974319, 6.950652, 17.988741], [5.974173, 4.322964, 18.934276], [7.954579, 6.121661, 19.816445], [5.971411, -0.976647, 20.655237], [6.008166, 1.775557, 0.958519], [7.999247, 3.548107, 1.818809], [7.997202, 0.896696, 2.748177], [5.994971, 2.666556, 3.679227], [5.995531, 0.00022, 4.369212], [5.971579, 6.234037, 15.089386], [7.987046, 8.092711, 13.813931], [5.97093, 0.925176, 13.043779], [5.972701, 7.173019, 12.169769], [7.965414, 0.046093, 11.187099], [3.983744, 6.291203, 10.334156], [5.977967, 8.045015, 9.469729], [7.973913, 0.942679, 8.525456], [7.977279, 7.170558, 7.580168], [5.97968, 0.030693, 6.902086], [7.986182, 1.830048, 5.632301], [1.983416, 3.477001, 16.312188], [1.984123, 0.818679, 17.02709], [7.991294, 2.576135, 18.007561], [7.987215, -0.09805, 18.921854], [1.979724, 1.676838, 19.81972], [7.971299, 3.482042, 20.718926], [8.00067, 6.246766, 0.95329], [2.016764, 8.01686, 1.805483], [2.008359, 5.36631, 2.754351], [7.994135, 7.134718, 3.68371], [7.993981, 4.464569, 4.367463], [8.10586, 1.875911, 14.887713], [1.975277, 3.651555, 13.730482], [7.950098, 5.413098, 13.086716], [7.968163, 2.720754, 12.099872], [1.981522, 4.536893, 11.175833], [5.97549, 1.823416, 10.322249], [7.969868, 3.590792, 9.459516], [1.984802, 5.415543, 8.525128], [1.987771, 2.708398, 7.57301], [7.973494, 4.499766, 6.900882], [1.995724, 6.296133, 5.636776]]}, "relaxed_by_dft_angstrom": {"symbols": ["Al", "Al", "Al", "Al", "Al", "Al", "Al", "Al", "Al", "Al", "Al", "Al", "Al", "Al", "Al", "Al", "Al", "Al", "Al", "Al", "Al", "Al", "Al", "Br", "Al", "Al", "Al", "Al", "Al", "Al", "Al", "Al", "Al", "Al", "Al", "Al", "Al", "Al", "Al", "Al", "Al", "Al", "Al", "Al", "Al", "Al", "Al", "Al", "Al", "Al", "Al", "Al", "Al", "Al", "Al", "Al", "Al", "Al", "Al", "Al", "Al", "Al", "Al", "Al", "Al", "Al", "Al", "Al", "Al", "Al", "Al", "Al", "Al", "Al", "Al", "Al", "Al", "Al", "Al", "Al", "Al", "Al", "Al", "Al", "Al", "Al", "Al", "Al"], "cell": [[7.9864, 0.0, 0.0], [0.0, 8.929067, 0.0], [1.963323, -0.967316, 20.647925]], "positions": [[3.938342, 7.834888, 16.372457], [3.940612, 5.237567, 17.089289], [1.977907, 6.993065, 18.03537], [1.976949, 4.35461, 18.947099], [3.971575, 6.135404, 19.82314], [9.962474, -0.99053, 20.68822], [2.010204, 1.760933, 0.969302], [4.004546, 3.528826, 1.799466], [4.004767, 0.894866, 2.758889], [2.004305, 2.667858, 3.683935], [1.998983, 0.001082, 4.376574], [1.979942, 6.13596, 15.10171], [3.953007, 8.089377, 13.808048], [1.981165, 0.948633, 12.947673], [1.982499, 7.164228, 12.165207], [3.979154, 0.047673, 11.170986], [7.964486, 6.28725, 10.333753], [1.983074, 8.044165, 9.479651], [3.984714, 0.943381, 8.519147], [3.983424, 7.171775, 7.591727], [1.98753, 0.035359, 6.909727], [3.994572, 1.838068, 5.629517], [5.972707, 3.60562, 16.337195], [5.964599, 0.766836, 16.321743], [3.942879, 2.5895, 18.048686], [3.958697, -0.094442, 18.94581], [5.970755, 1.669788, 19.800482], [3.973261, 3.484702, 20.722015], [4.005247, 6.229567, 0.970911], [5.998119, 8.006544, 1.810984], [6.000252, 5.357591, 2.752086], [4.003328, 7.137123, 3.690804], [4.004125, 4.466698, 4.369901], [3.818711, 1.859696, 14.864655], [5.974828, 3.578409, 13.785345], [3.987802, 5.411503, 13.074008], [3.97376, 2.723524, 12.095308], [5.974062, 4.522823, 11.201688], [1.982232, 1.830484, 10.285003], [3.987976, 3.589324, 9.458451], [5.976757, 5.410545, 8.52114], [5.980631, 2.711698, 7.567142], [3.978435, 4.509247, 6.90045], [5.989202, 6.305846, 5.642835], [8.006271, 7.838868, 16.373645], [8.004204, 5.238517, 17.086361], [5.971389, 6.95415, 18.031569], [5.970886, 4.348775, 18.950368], [7.969496, 6.135906, 19.821605], [5.970514, -0.995185, 20.692897], [6.002033, 1.761839, 0.968509], [7.998116, 3.537447, 1.809051], [7.998752, 0.89135, 2.737957], [6.000852, 2.669053, 3.680891], [6.009132, 0.001555, 4.370354], [5.97324, 6.17467, 15.073116], [7.996279, 8.090229, 13.809791], [5.976678, 0.932091, 12.968015], [5.974298, 7.172214, 12.161698], [7.970939, 0.047961, 11.173591], [3.986644, 6.287242, 10.327512], [5.976607, 8.042432, 9.468371], [7.969196, 0.944661, 8.519008], [7.974603, 7.174212, 7.591673], [5.976397, 0.03928, 6.900283], [7.985391, 1.840817, 5.631717], [1.981409, 3.462765, 16.330348], [1.981692, 0.789757, 17.007514], [8.000288, 2.589526, 18.041297], [7.983215, -0.093288, 18.943243], [1.976319, 1.673621, 19.815862], [7.965205, 3.484069, 20.719276], [7.998964, 6.237307, 0.950009], [2.012136, 8.007193, 1.814535], [2.009218, 5.358563, 2.756074], [7.994922, 7.132695, 3.676045], [7.996184, 4.46312, 4.367358], [8.127483, 1.857686, 14.865874], [1.980891, 3.655574, 13.746296], [7.960853, 5.413042, 13.073456], [7.9773, 2.72536, 12.093853], [1.983865, 4.535742, 11.171598], [5.976328, 1.822982, 10.305568], [7.964227, 3.592372, 9.461149], [1.984113, 5.414742, 8.528937], [1.985638, 2.709103, 7.579132], [7.97881, 4.512302, 6.90027], [1.99694, 6.305887, 5.644253]]}}, {"cell": "clean Σ9(221) tilt boundary", "dft_version": "0.2.0", "k_mesh": [6, 6, 2], "energy_eV": -51873.95274300951, "stress_GPa": [[0.6653, -0.0, -0.0], [-0.0, 0.4298, -0.0756], [-0.0, -0.0756, -0.1205]], "total_site_moment_bohr_magnetons": 0.0, "start_made_by": "relaxation in the learned potential PET-OMat", "start_angstrom": {"symbols": ["Al", "Al", "Al", "Al", "Al", "Al", "Al", "Al", "Al", "Al", "Al", "Al", "Al", "Al", "Al", "Al", "Al", "Al", "Al", "Al", "Al", "Al", "Al", "Al", "Al", "Al", "Al", "Al", "Al", "Al", "Al", "Al", "Al", "Al", "Al", "Al", "Al", "Al", "Al", "Al", "Al", "Al", "Al", "Al", "Al", "Al", "Al", "Al", "Al", "Al", "Al", "Al", "Al", "Al", "Al", "Al", "Al", "Al", "Al", "Al", "Al", "Al", "Al", "Al", "Al", "Al", "Al", "Al", "Al", "Al", "Al", "Al", "Al", "Al", "Al", "Al", "Al", "Al", "Al", "Al", "Al", "Al", "Al", "Al", "Al", "Al", "Al", "Al", "Al", "Al", "Al", "Al", "Al", "Al", "Al", "Al"], "cell": [[8.470856, 0.0, 0.0], [0.0, 8.470856, 0.0], [-0.0, -1.976533, 22.169873]], "positions": [[0.696981, 6.234235, 17.330133], [2.10879, 0.186205, 16.924385], [0.696981, 1.96728, 18.621892], [2.10879, 4.391044, 18.980704], [0.696981, -1.683618, 19.920353], [2.10879, 0.587889, 20.543976], [0.696981, 2.988031, 21.191383], [2.10879, 5.304702, 21.759375], [0.696981, 1.185464, 0.437215], [2.10879, 3.502134, 1.005208], [0.696981, 5.902277, 1.652615], [2.10879, 8.173784, 2.276238], [0.696981, 2.099122, 3.215887], [2.10879, 4.522885, 3.574698], [0.696981, 6.30396, 5.272205], [2.10879, 0.255931, 4.866457], [0.696981, 2.575184, 16.034259], [2.10879, 4.859469, 15.412936], [0.696981, -1.197228, 14.764753], [2.10879, 1.113983, 14.130154], [0.696981, 3.473735, 13.374828], [2.10879, 5.840253, 12.779496], [0.696981, -0.286709, 12.099228], [2.10879, 2.048191, 11.437266], [0.696981, 4.441974, 10.759324], [2.10879, 6.776875, 10.097363], [0.696981, 0.649913, 9.417095], [2.10879, 3.016431, 8.821762], [0.696981, 5.376183, 8.066436], [2.10879, 7.687393, 7.431838], [0.696981, 1.630697, 6.783655], [2.10879, 3.914982, 6.162332], [3.5206, 6.234235, 17.330133], [4.932409, 0.186205, 16.924385], [3.5206, 1.96728, 18.621892], [4.932409, 4.391044, 18.980704], [3.5206, -1.683618, 19.920353], [4.932409, 0.587889, 20.543976], [3.5206, 2.988031, 21.191383], [4.932409, 5.304702, 21.759375], [3.5206, 1.185464, 0.437215], [4.932409, 3.502134, 1.005208], [3.5206, 5.902277, 1.652615], [4.932409, 8.173784, 2.276238], [3.5206, 2.099122, 3.215887], [4.932409, 4.522885, 3.574698], [3.5206, 6.30396, 5.272205], [4.932409, 0.255931, 4.866457], [3.5206, 2.575184, 16.034259], [4.932409, 4.859469, 15.412936], [3.5206, -1.197228, 14.764753], [4.932409, 1.113983, 14.130154], [3.5206, 3.473735, 13.374828], [4.932409, 5.840253, 12.779496], [3.5206, -0.286709, 12.099228], [4.932409, 2.048191, 11.437266], [3.5206, 4.441974, 10.759324], [4.932409, 6.776875, 10.097363], [3.5206, 0.649913, 9.417095], [4.932409, 3.016431, 8.821762], [3.5206, 5.376183, 8.066436], [4.932409, 7.687393, 7.431838], [3.5206, 1.630697, 6.783655], [4.932409, 3.914982, 6.162332], [6.344218, 6.234235, 17.330133], [7.756028, 0.186205, 16.924385], [6.344218, 1.96728, 18.621892], [7.756028, 4.391044, 18.980704], [6.344218, -1.683618, 19.920353], [7.756028, 0.587889, 20.543976], [6.344218, 2.988031, 21.191383], [7.756028, 5.304702, 21.759375], [6.344218, 1.185464, 0.437215], [7.756028, 3.502134, 1.005208], [6.344218, 5.902277, 1.652615], [7.756028, 8.173784, 2.276238], [6.344218, 2.099122, 3.215887], [7.756028, 4.522885, 3.574698], [6.344218, 6.30396, 5.272205], [7.756028, 0.255931, 4.866457], [6.344218, 2.575184, 16.034259], [7.756028, 4.859469, 15.412936], [6.344218, -1.197228, 14.764753], [7.756028, 1.113983, 14.130154], [6.344218, 3.473735, 13.374828], [7.756028, 5.840253, 12.779496], [6.344218, -0.286709, 12.099228], [7.756028, 2.048191, 11.437266], [6.344218, 4.441974, 10.759324], [7.756028, 6.776875, 10.097363], [6.344218, 0.649913, 9.417095], [7.756028, 3.016431, 8.821762], [6.344218, 5.376183, 8.066436], [7.756028, 7.687393, 7.431838], [6.344218, 1.630697, 6.783655], [7.756028, 3.914982, 6.162332]]}, "relaxed_by_dft_angstrom": {"symbols": ["Al", "Al", "Al", "Al", "Al", "Al", "Al", "Al", "Al", "Al", "Al", "Al", "Al", "Al", "Al", "Al", "Al", "Al", "Al", "Al", "Al", "Al", "Al", "Al", "Al", "Al", "Al", "Al", "Al", "Al", "Al", "Al", "Al", "Al", "Al", "Al", "Al", "Al", "Al", "Al", "Al", "Al", "Al", "Al", "Al", "Al", "Al", "Al", "Al", "Al", "Al", "Al", "Al", "Al", "Al", "Al", "Al", "Al", "Al", "Al", "Al", "Al", "Al", "Al", "Al", "Al", "Al", "Al", "Al", "Al", "Al", "Al", "Al", "Al", "Al", "Al", "Al", "Al", "Al", "Al", "Al", "Al", "Al", "Al", "Al", "Al", "Al", "Al", "Al", "Al", "Al", "Al", "Al", "Al", "Al", "Al"], "cell": [[8.470856, 0.0, 0.0], [0.0, 8.470856, 0.0], [0.0, -1.976533, 22.169873]], "positions": [[0.696981, 6.229001, 17.336479], [2.10879, 0.177222, 16.872557], [0.696981, 1.940327, 18.605692], [2.10879, 4.371226, 19.00581], [0.696981, -1.684727, 19.921226], [2.10879, 0.599334, 20.554629], [0.696981, 2.985345, 21.175423], [2.10879, 5.308832, 21.767718], [0.696981, 1.181334, 0.428872], [2.10879, 3.50482, 1.021167], [0.696981, 5.890831, 1.641961], [2.10879, 8.174893, 2.275364], [0.696981, 2.118939, 3.190781], [2.10879, 4.549839, 3.590899], [0.696981, 6.312944, 5.324033], [2.10879, 0.261165, 4.860111], [0.696981, 2.576846, 16.02574], [2.10879, 4.871409, 15.406802], [0.696981, -1.206397, 14.759712], [2.10879, 1.113511, 14.11714], [0.696981, 3.477314, 13.383515], [2.10879, 5.834682, 12.773413], [0.696981, -0.284554, 12.097152], [2.10879, 2.055143, 11.438552], [0.696981, 4.435023, 10.758039], [2.10879, 6.774719, 10.099438], [0.696981, 0.655483, 9.423177], [2.10879, 3.012851, 8.813076], [0.696981, 5.376655, 8.079451], [2.10879, 7.696562, 7.436878], [0.696981, 1.618757, 6.789789], [2.10879, 3.913319, 6.170851], [3.5206, 6.229001, 17.336479], [4.932409, 0.177222, 16.872557], [3.5206, 1.940327, 18.605692], [4.932409, 4.371226, 19.00581], [3.5206, -1.684727, 19.921226], [4.932409, 0.599334, 20.554629], [3.5206, 2.985345, 21.175423], [4.932409, 5.308832, 21.767718], [3.5206, 1.181334, 0.428872], [4.932409, 3.50482, 1.021167], [3.5206, 5.890831, 1.641961], [4.932409, 8.174893, 2.275364], [3.5206, 2.118939, 3.190781], [4.932409, 4.549839, 3.590899], [3.5206, 6.312944, 5.324033], [4.932409, 0.261165, 4.860111], [3.5206, 2.576846, 16.02574], [4.932409, 4.871409, 15.406802], [3.5206, -1.206397, 14.759712], [4.932409, 1.113511, 14.11714], [3.5206, 3.477314, 13.383515], [4.932409, 5.834682, 12.773413], [3.5206, -0.284554, 12.097152], [4.932409, 2.055143, 11.438552], [3.5206, 4.435023, 10.758039], [4.932409, 6.774719, 10.099438], [3.5206, 0.655483, 9.423177], [4.932409, 3.012851, 8.813076], [3.5206, 5.376655, 8.079451], [4.932409, 7.696562, 7.436878], [3.5206, 1.618757, 6.789789], [4.932409, 3.913319, 6.170851], [6.344218, 6.229001, 17.336479], [7.756028, 0.177222, 16.872557], [6.344218, 1.940327, 18.605692], [7.756028, 4.371226, 19.00581], [6.344218, -1.684727, 19.921226], [7.756028, 0.599334, 20.554629], [6.344218, 2.985345, 21.175423], [7.756028, 5.308832, 21.767718], [6.344218, 1.181334, 0.428872], [7.756028, 3.50482, 1.021167], [6.344218, 5.890831, 1.641961], [7.756028, 8.174893, 2.275364], [6.344218, 2.118939, 3.190781], [7.756028, 4.549839, 3.590899], [6.344218, 6.312944, 5.324033], [7.756028, 0.261165, 4.860111], [6.344218, 2.576846, 16.02574], [7.756028, 4.871409, 15.406802], [6.344218, -1.206397, 14.759712], [7.756028, 1.113511, 14.11714], [6.344218, 3.477314, 13.383515], [7.756028, 5.834682, 12.773413], [6.344218, -0.284554, 12.097152], [7.756028, 2.055143, 11.438552], [6.344218, 4.435023, 10.758039], [7.756028, 6.774719, 10.099438], [6.344218, 0.655483, 9.423177], [7.756028, 3.012851, 8.813076], [6.344218, 5.376655, 8.079451], [7.756028, 7.696562, 7.436878], [6.344218, 1.618757, 6.789789], [7.756028, 3.913319, 6.170851]]}}, {"cell": "Σ9(221) tilt boundary with one Br", "site": "in place of one Al, 1.4 Å from site 4, with like sites only 2.82 Å apart, 4 neighbours at 2.50–2.94 Å and the next at 3.20", "energy_from_the_grain_eV": -1.642, "k_mesh": [6, 6, 2], "energy_eV": -54125.66407682201, "stress_GPa": [[-0.0764, 0.0515, -0.082], [0.0515, -0.6457, 0.3022], [-0.082, 0.3022, -1.7324]], "total_site_moment_bohr_magnetons": 0.0, "start_made_by": "relaxation in the learned potential PET-OMat", "start_angstrom": {"symbols": ["Al", "Al", "Al", "Al", "Al", "Al", "Al", "Al", "Al", "Al", "Al", "Al", "Al", "Al", "Al", "Al", "Al", "Al", "Al", "Al", "Al", "Al", "Al", "Al", "Al", "Al", "Al", "Al", "Al", "Al", "Al", "Al", "Al", "Al", "Al", "Al", "Al", "Al", "Al", "Al", "Al", "Al", "Al", "Al", "Al", "Al", "Al", "Al", "Al", "Al", "Al", "Al", "Al", "Al", "Al", "Al", "Al", "Al", "Al", "Al", "Al", "Al", "Al", "Al", "Al", "Al", "Al", "Br", "Al", "Al", "Al", "Al", "Al", "Al", "Al", "Al", "Al", "Al", "Al", "Al", "Al", "Al", "Al", "Al", "Al", "Al", "Al", "Al", "Al", "Al", "Al", "Al", "Al", "Al", "Al", "Al"], "cell": [[8.470856, 0.0, 0.0], [0.0, 8.470856, 0.0], [0.0, -1.976533, 22.169873]], "positions": [[0.618017, 6.486671, 17.320142], [2.128504, 0.266577, 16.644455], [0.714923, 1.51046, 18.627228], [1.582635, 4.115089, 18.444108], [0.792247, -1.827673, 19.949119], [2.161797, 0.473349, 20.734167], [0.77864, 2.890373, 21.10604], [2.188008, 5.178007, 21.753654], [0.781409, 1.018295, 0.546996], [2.161556, 3.395691, 1.123498], [0.77041, 5.76695, 1.629036], [2.184577, 8.002071, 2.376748], [0.756833, 2.078349, 3.240078], [2.167793, 4.545203, 3.639404], [0.731856, 6.357089, 5.32972], [2.141471, 0.296869, 4.90003], [0.694216, 2.732152, 16.091229], [2.068373, 5.028897, 15.446675], [0.70972, -1.124512, 14.641867], [2.112969, 1.276247, 14.101016], [0.696425, 3.603748, 13.422246], [2.109632, 5.916458, 12.730764], [0.709585, -0.176983, 12.050942], [2.112282, 2.172485, 11.437677], [0.703188, 4.519407, 10.756212], [2.117477, 6.857076, 10.090995], [0.711641, 0.73972, 9.411564], [2.122587, 3.088309, 8.819522], [0.713912, 5.451969, 8.094386], [2.127167, 7.75935, 7.443099], [0.718025, 1.686223, 6.801209], [2.124813, 3.980733, 6.209424], [3.483632, 6.386671, 17.360848], [4.849175, 0.360024, 16.51759], [3.568934, 1.568155, 18.674452], [4.1876, 4.265211, 19.078028], [3.614946, -1.704025, 19.986837], [4.972318, 0.500837, 20.8341], [3.588831, 2.811265, 21.241229], [5.010351, 5.164719, 21.741516], [3.578, 1.015613, 0.549593], [4.986917, 3.381297, 1.194514], [3.600811, 5.785521, 1.642102], [5.008058, 8.025364, 2.364764], [3.563667, 2.082397, 3.240495], [4.9782, 4.531979, 3.665692], [3.550815, 6.355586, 5.325465], [4.963503, 0.297462, 4.896972], [3.51686, 2.804977, 16.197597], [4.935753, 5.035068, 15.445035], [3.500771, -1.133364, 14.66247], [4.902524, 1.259753, 13.996062], [3.515638, 3.603917, 13.444725], [4.926014, 5.918068, 12.741913], [3.513261, -0.178846, 12.057201], [4.926248, 2.17141, 11.404693], [3.525013, 4.516785, 10.759047], [4.935713, 6.861638, 10.093554], [3.528328, 0.738915, 9.410923], [4.944299, 3.091052, 8.815364], [3.534121, 5.452131, 8.094505], [4.949455, 7.759389, 7.444017], [3.541749, 1.686243, 6.799019], [4.949766, 3.981976, 6.220492], [6.297015, 6.651918, 17.33037], [7.821808, 0.360022, 16.478022], [6.382566, 0.908242, 18.638372], [6.637513, 3.7629, 18.615717], [6.449943, -1.69117, 19.997893], [7.88502, 0.496718, 20.810893], [6.438642, 2.794592, 21.340815], [7.814485, 5.188817, 21.796086], [6.413982, 1.041432, 0.55855], [7.836982, 3.384722, 1.184813], [6.413967, 5.775484, 1.713925], [7.840346, 8.01205, 2.36242], [6.401467, 2.079802, 3.249762], [7.830494, 4.536771, 3.665533], [6.375881, 6.359041, 5.315348], [7.790148, 0.296191, 4.896724], [6.329265, 2.66771, 15.951769], [7.710154, 5.035853, 15.41958], [6.330237, -1.08992, 14.640023], [7.765973, 1.258965, 13.971226], [6.336641, 3.592823, 13.36187], [7.75372, 5.920412, 12.737247], [6.343727, -0.182984, 12.042287], [7.762871, 2.172507, 11.397459], [6.347974, 4.530067, 10.74301], [7.767164, 6.862305, 10.091282], [6.354165, 0.740096, 9.410702], [7.770315, 3.092668, 8.813898], [6.358951, 5.457296, 8.091513], [7.774405, 7.76007, 7.444842], [6.365387, 1.683197, 6.801057], [7.769812, 3.981667, 6.218167]]}, "relaxed_by_dft_angstrom": {"symbols": ["Al", "Al", "Al", "Al", "Al", "Al", "Al", "Al", "Al", "Al", "Al", "Al", "Al", "Al", "Al", "Al", "Al", "Al", "Al", "Al", "Al", "Al", "Al", "Al", "Al", "Al", "Al", "Al", "Al", "Al", "Al", "Al", "Al", "Al", "Al", "Al", "Al", "Al", "Al", "Al", "Al", "Al", "Al", "Al", "Al", "Al", "Al", "Al", "Al", "Al", "Al", "Al", "Al", "Al", "Al", "Al", "Al", "Al", "Al", "Al", "Al", "Al", "Al", "Al", "Al", "Al", "Al", "Br", "Al", "Al", "Al", "Al", "Al", "Al", "Al", "Al", "Al", "Al", "Al", "Al", "Al", "Al", "Al", "Al", "Al", "Al", "Al", "Al", "Al", "Al", "Al", "Al", "Al", "Al", "Al", "Al"], "cell": [[8.470856, 0.0, 0.0], [0.0, 8.470856, 0.0], [0.0, -1.976533, 22.169873]], "positions": [[0.633337, 6.462657, 17.307985], [2.123012, 0.258326, 16.699655], [0.726687, 1.562072, 18.634209], [1.726276, 4.08895, 18.249323], [0.779709, -1.861709, 19.953059], [2.147962, 0.472723, 20.723819], [0.791243, 2.918455, 21.10649], [2.196028, 5.186879, 21.781568], [0.773331, 1.034055, 0.545939], [2.15489, 3.402551, 1.1126], [0.767915, 5.779975, 1.638581], [2.179642, 8.02192, 2.368899], [0.754729, 2.062947, 3.252394], [2.164295, 4.522755, 3.633332], [0.726179, 6.351513, 5.328394], [2.136354, 0.286739, 4.901656], [0.685755, 2.701407, 16.061183], [2.081583, 5.003878, 15.429002], [0.710045, -1.11709, 14.656242], [2.112877, 1.263221, 14.1009], [0.697167, 3.604771, 13.400978], [2.11226, 5.927139, 12.733906], [0.706724, -0.177365, 12.054601], [2.112162, 2.165715, 11.437759], [0.701425, 4.522186, 10.754045], [2.115914, 6.85528, 10.089229], [0.709968, 0.739227, 9.412793], [2.118846, 3.090713, 8.817136], [0.711237, 5.450043, 8.088859], [2.124896, 7.758292, 7.443995], [0.712927, 1.685247, 6.79689], [2.119123, 3.981943, 6.208536], [3.500848, 6.372792, 17.351736], [4.854141, 0.348958, 16.593389], [3.535234, 1.635019, 18.690929], [4.222342, 4.329693, 19.157585], [3.59258, -1.685227, 20.000889], [4.964469, 0.494312, 20.809226], [3.593105, 2.817776, 21.286794], [5.003112, 5.189074, 21.778426], [3.575913, 1.040937, 0.561064], [4.986735, 3.390007, 1.174388], [3.599631, 5.802325, 1.677087], [5.011485, 8.047178, 2.370064], [3.564676, 2.064692, 3.254442], [4.979724, 4.512921, 3.657895], [3.547521, 6.349326, 5.317588], [4.960742, 0.287264, 4.903815], [3.514467, 2.758931, 16.146997], [4.934475, 5.017704, 15.418906], [3.507034, -1.125, 14.672042], [4.911564, 1.250614, 14.013826], [3.517936, 3.60348, 13.415924], [4.932194, 5.928935, 12.741802], [3.517086, -0.180825, 12.06148], [4.92943, 2.162916, 11.406854], [3.527314, 4.519907, 10.757133], [4.935814, 6.860626, 10.087148], [3.524214, 0.738934, 9.414508], [4.940358, 3.094323, 8.81613], [3.529847, 5.451117, 8.089864], [4.944654, 7.75771, 7.445384], [3.536266, 1.684795, 6.797498], [4.943991, 3.978903, 6.215313], [6.311654, 6.633408, 17.312984], [7.811632, 0.352018, 16.560207], [6.368741, 0.949604, 18.661725], [6.571134, 3.700101, 18.558071], [6.434735, -1.687834, 19.992302], [7.885144, 0.493935, 20.781693], [6.445846, 2.811789, 21.362223], [7.816856, 5.195391, 21.808935], [6.412836, 1.054627, 0.554264], [7.833644, 3.39328, 1.160171], [6.41104, 5.794944, 1.728904], [7.839012, 8.028655, 2.364182], [6.402812, 2.062933, 3.263387], [7.831745, 4.522777, 3.652128], [6.3723, 6.35815, 5.316044], [7.783643, 0.287692, 4.903474], [6.329629, 2.65404, 15.94909], [7.730625, 5.017887, 15.402963], [6.334666, -1.089029, 14.65087], [7.763032, 1.248015, 13.99121], [6.340766, 3.594652, 13.349865], [7.755166, 5.932221, 12.739806], [6.346064, -0.183932, 12.043666], [7.762108, 2.164931, 11.396535], [6.34923, 4.533939, 10.743502], [7.765654, 6.862616, 10.086123], [6.351981, 0.739795, 9.413961], [7.767254, 3.095218, 8.811752], [6.356479, 5.455324, 8.082979], [7.772541, 7.759612, 7.446927], [6.359963, 1.682326, 6.797135], [7.763643, 3.977487, 6.208076]]}}, {"cell": "Σ9(221) tilt boundary with one Br", "site": "interstitial, with like sites only 2.81 Å apart, 4 neighbours at 2.61–2.80 Å and the next at 3.09", "energy_from_the_grain_eV": -1.469, "k_mesh": [6, 6, 2], "energy_eV": -54665.74383155333, "stress_GPa": [[-0.3789, -0.0, -0.0], [-0.0, -1.3544, 0.0424], [-0.0, 0.0424, -2.5607]], "total_site_moment_bohr_magnetons": 0.0, "start_made_by": "relaxation in the learned potential PET-OMat", "start_angstrom": {"symbols": ["Al", "Al", "Al", "Al", "Al", "Al", "Al", "Al", "Al", "Al", "Al", "Al", "Al", "Al", "Al", "Al", "Al", "Al", "Al", "Al", "Al", "Al", "Al", "Al", "Al", "Al", "Al", "Al", "Al", "Al", "Al", "Al", "Al", "Al", "Al", "Al", "Al", "Al", "Al", "Al", "Al", "Al", "Al", "Al", "Al", "Al", "Al", "Al", "Al", "Al", "Al", "Al", "Al", "Al", "Al", "Al", "Al", "Al", "Al", "Al", "Al", "Al", "Al", "Al", "Al", "Al", "Al", "Al", "Al", "Al", "Al", "Al", "Al", "Al", "Al", "Al", "Al", "Al", "Al", "Al", "Al", "Al", "Al", "Al", "Al", "Al", "Al", "Al", "Al", "Al", "Al", "Al", "Al", "Al", "Al", "Al", "Br"], "cell": [[8.470856, 0.0, 0.0], [0.0, 8.470856, 0.0], [0.0, -1.976533, 22.169873]], "positions": [[0.707726, 6.247178, 17.283063], [1.996349, 0.174749, 16.462585], [0.72441, 1.594359, 18.582914], [1.318459, 4.658578, 19.405208], [0.674973, -1.254156, 19.860097], [2.132492, 0.819319, 20.811713], [0.691383, 3.064648, 21.359108], [2.097802, 5.481914, 21.855342], [0.693722, 1.314586, 0.485312], [2.103217, 3.600525, 1.273566], [0.687843, 6.081624, 1.693323], [2.091537, 8.381663, 2.331713], [0.692695, 2.293181, 3.50057], [2.093084, 4.77094, 3.667909], [0.697433, 6.30958, 5.475843], [2.113356, 0.202842, 4.904531], [0.728597, 2.526796, 15.93417], [2.140145, 4.861978, 15.346653], [0.675106, -1.302139, 14.609682], [2.095343, 1.064301, 13.906307], [0.698898, 3.437551, 13.334564], [2.108153, 5.763115, 12.687946], [0.689201, -0.343763, 12.001114], [2.104259, 2.017015, 11.342137], [0.698068, 4.365812, 10.699301], [2.106238, 6.704316, 10.052082], [0.693458, 0.610495, 9.391396], [2.107488, 2.961866, 8.752221], [0.696441, 5.295748, 8.053214], [2.108855, 7.656676, 7.473073], [0.694868, 1.560494, 6.772663], [2.11097, 3.817908, 6.116365], [3.521073, 6.50393, 17.329948], [5.045798, 0.174749, 16.462585], [3.521073, 0.758322, 18.533735], [5.723688, 4.658578, 19.405208], [3.521073, -1.58374, 20.009669], [4.909655, 0.819319, 20.811713], [3.521073, 3.103864, 21.455205], [4.944345, 5.481914, 21.855342], [3.521073, 1.321275, 0.530568], [4.93893, 3.600525, 1.273566], [3.521073, 6.091568, 1.782531], [4.95061, 8.381663, 2.331713], [3.521073, 2.285898, 3.469513], [4.949063, 4.77094, 3.667909], [3.521073, 6.306236, 5.463733], [4.928791, 0.202842, 4.904531], [3.521073, 2.457641, 15.826241], [4.902002, 4.861978, 15.346653], [3.521073, -1.259036, 14.616089], [4.946804, 1.064301, 13.906307], [3.521073, 3.428019, 13.279138], [4.933994, 5.763115, 12.687946], [3.521073, -0.356032, 11.99665], [4.937888, 2.017015, 11.342137], [3.521073, 4.378667, 10.689083], [4.935909, 6.704316, 10.052082], [3.521073, 0.609801, 9.392655], [4.934659, 2.961866, 8.752221], [3.521073, 5.299903, 8.049104], [4.933292, 7.656676, 7.473073], [3.521073, 1.561162, 6.78457], [4.931177, 3.817908, 6.116365], [6.334421, 6.247178, 17.283063], [7.756501, 0.08337, 16.684899], [6.317737, 1.594359, 18.582914], [7.756501, 3.840187, 17.882106], [6.367174, -1.254156, 19.860097], [7.756501, 0.856327, 20.801914], [6.350764, 3.064648, 21.359108], [7.756501, 5.493339, 21.638839], [6.348425, 1.314586, 0.485312], [7.756501, 3.583751, 1.278107], [6.354304, 6.081624, 1.693323], [7.756501, 8.365388, 2.286768], [6.349452, 2.293181, 3.50057], [7.756501, 4.786709, 3.664041], [6.344714, 6.30958, 5.475843], [7.756501, 0.197789, 4.879251], [6.31355, 2.526796, 15.93417], [7.756501, 4.854034, 15.291576], [6.367041, -1.302139, 14.609682], [7.756501, 1.07043, 14.025279], [6.343249, 3.437551, 13.334564], [7.756501, 5.765408, 12.653865], [6.352946, -0.343763, 12.001114], [7.756501, 2.016796, 11.385868], [6.344079, 4.365812, 10.699301], [7.756501, 6.702657, 10.04239], [6.348689, 0.610495, 9.391396], [7.756501, 2.955521, 8.75951], [6.345706, 5.295748, 8.053214], [7.756501, 7.661726, 7.462108], [6.347279, 1.560494, 6.772663], [7.756501, 3.819153, 6.116946], [3.521073, 3.600652, 18.428441]]}, "relaxed_by_dft_angstrom": {"symbols": ["Al", "Al", "Al", "Al", "Al", "Al", "Al", "Al", "Al", "Al", "Al", "Al", "Al", "Al", "Al", "Al", "Al", "Al", "Al", "Al", "Al", "Al", "Al", "Al", "Al", "Al", "Al", "Al", "Al", "Al", "Al", "Al", "Al", "Al", "Al", "Al", "Al", "Al", "Al", "Al", "Al", "Al", "Al", "Al", "Al", "Al", "Al", "Al", "Al", "Al", "Al", "Al", "Al", "Al", "Al", "Al", "Al", "Al", "Al", "Al", "Al", "Al", "Al", "Al", "Al", "Al", "Al", "Al", "Al", "Al", "Al", "Al", "Al", "Al", "Al", "Al", "Al", "Al", "Al", "Al", "Al", "Al", "Al", "Al", "Al", "Al", "Al", "Al", "Al", "Al", "Al", "Al", "Al", "Al", "Al", "Al", "Br"], "cell": [[8.470856, 0.0, 0.0], [0.0, 8.470856, 0.0], [0.0, -1.976533, 22.169873]], "positions": [[0.702096, 6.268277, 17.288299], [2.031835, 0.180393, 16.513508], [0.708997, 1.539941, 18.593019], [1.375576, 4.681605, 19.364982], [0.681378, -1.278572, 19.892083], [2.129087, 0.795018, 20.813153], [0.695361, 3.068114, 21.349446], [2.096074, 5.479457, 21.848699], [0.692273, 1.332697, 0.510987], [2.102961, 3.605477, 1.264321], [0.693516, 6.091862, 1.688252], [2.09245, 8.395298, 2.333795], [0.691562, 2.296992, 3.545206], [2.090556, 4.76886, 3.643192], [0.697432, 6.295674, 5.428914], [2.114602, 0.190603, 4.906192], [0.722682, 2.526234, 15.95565], [2.123353, 4.85922, 15.347815], [0.680831, -1.283674, 14.617582], [2.098846, 1.075583, 13.923765], [0.697524, 3.445538, 13.328239], [2.109412, 5.775047, 12.688043], [0.69131, -0.338826, 12.002755], [2.105428, 2.019236, 11.343246], [0.69898, 4.369667, 10.697191], [2.105666, 6.707147, 10.045233], [0.69336, 0.608961, 9.388243], [2.107925, 2.962663, 8.746377], [0.695906, 5.293147, 8.039744], [2.107324, 7.652699, 7.461955], [0.695726, 1.561809, 6.763196], [2.111446, 3.812116, 6.087332], [3.521073, 6.48817, 17.306857], [5.010312, 0.180393, 16.513508], [3.521073, 0.760463, 18.57687], [5.666571, 4.681605, 19.364982], [3.521073, -1.594347, 19.998901], [4.913059, 0.795018, 20.813153], [3.521073, 3.101089, 21.489486], [4.946073, 5.479457, 21.848699], [3.521073, 1.325037, 0.539913], [4.939185, 3.605477, 1.264321], [3.521073, 6.115939, 1.783613], [4.949697, 8.395298, 2.333795], [3.521073, 2.294722, 3.528693], [4.951591, 4.76886, 3.643192], [3.521073, 6.292409, 5.424378], [4.927545, 0.190603, 4.906192], [3.521073, 2.469163, 15.841469], [4.918793, 4.85922, 15.347815], [3.521073, -1.255247, 14.613736], [4.943301, 1.075583, 13.923765], [3.521073, 3.438587, 13.281117], [4.932734, 5.775047, 12.688043], [3.521073, -0.348155, 11.992771], [4.936719, 2.019236, 11.343246], [3.521073, 4.38349, 10.689118], [4.936481, 6.707147, 10.045233], [3.521073, 0.609214, 9.391573], [4.934222, 2.962663, 8.746377], [3.521073, 5.296629, 8.032828], [4.934823, 7.652699, 7.461955], [3.521073, 1.563315, 6.772463], [4.930701, 3.812116, 6.087332], [6.340051, 6.268277, 17.288299], [7.756501, 0.102225, 16.677428], [6.333149, 1.539941, 18.593019], [7.756501, 3.836977, 17.908407], [6.360769, -1.278572, 19.892083], [7.756501, 0.828376, 20.800869], [6.346786, 3.068114, 21.349446], [7.756501, 5.4772, 21.647107], [6.349874, 1.332697, 0.510987], [7.756501, 3.603177, 1.254077], [6.348631, 6.091862, 1.688252], [7.756501, 8.365958, 2.282332], [6.350585, 2.296992, 3.545206], [7.756501, 4.777972, 3.637866], [6.344714, 6.295674, 5.428914], [7.756501, 0.188607, 4.878094], [6.319465, 2.526234, 15.95565], [7.756501, 4.847411, 15.321156], [6.361316, -1.283674, 14.617582], [7.756501, 1.087403, 14.022588], [6.344623, 3.445538, 13.328239], [7.756501, 5.776049, 12.663928], [6.350837, -0.338826, 12.002755], [7.756501, 2.020268, 11.381153], [6.343167, 4.369667, 10.697191], [7.756501, 6.703171, 10.040947], [6.348787, 0.608961, 9.388243], [7.756501, 2.956937, 8.750649], [6.346241, 5.293147, 8.039744], [7.756501, 7.654409, 7.451449], [6.346421, 1.561809, 6.763196], [7.756501, 3.819699, 6.09305], [3.521073, 3.537267, 18.425991]]}}, {"cell": "Σ9(221) tilt boundary with one Br", "site": "in place of one Al, 1.2 Å from site 1, with like sites only 2.82 Å apart, 3 neighbours at 2.57–2.66 Å and the next at 2.96", "energy_from_the_grain_eV": -1.466, "k_mesh": [6, 6, 2], "energy_eV": -54125.526406262004, "stress_GPa": [[-0.1052, -0.0, -0.0], [-0.0, -0.6936, -0.089], [-0.0, -0.089, -1.4543]], "total_site_moment_bohr_magnetons": 0.0, "start_made_by": "relaxation in the learned potential PET-OMat", "start_angstrom": {"symbols": ["Al", "Al", "Al", "Al", "Al", "Al", "Al", "Al", "Al", "Al", "Al", "Al", "Al", "Al", "Al", "Al", "Al", "Al", "Al", "Al", "Al", "Al", "Al", "Al", "Al", "Al", "Al", "Al", "Al", "Al", "Al", "Al", "Al", "Al", "Al", "Al", "Al", "Al", "Al", "Al", "Al", "Al", "Al", "Al", "Al", "Al", "Al", "Al", "Al", "Al", "Al", "Al", "Al", "Al", "Al", "Al", "Al", "Al", "Al", "Al", "Al", "Al", "Al", "Al", "Al", "Al", "Al", "Al", "Al", "Al", "Al", "Al", "Al", "Al", "Al", "Al", "Al", "Br", "Al", "Al", "Al", "Al", "Al", "Al", "Al", "Al", "Al", "Al", "Al", "Al", "Al", "Al", "Al", "Al", "Al", "Al"], "cell": [[8.470856, 0.0, 0.0], [0.0, 8.470856, 0.0], [0.0, -1.976533, 22.169873]], "positions": [[0.697084, 6.256242, 17.310634], [2.107257, 0.188424, 16.78053], [0.714618, 1.83742, 18.560337], [2.114554, 4.294906, 18.879757], [0.711329, -1.771876, 19.882123], [2.113903, 0.511276, 20.56002], [0.701953, 2.932799, 21.036785], [2.093472, 5.236253, 21.733287], [0.700395, 1.068229, 0.390466], [2.10716, 3.466128, 0.973868], [0.63404, 5.760817, 1.520223], [2.135369, 7.839016, 2.330109], [1.243486, 1.867152, 2.904983], [2.156638, 4.884267, 3.583285], [0.683831, 6.361516, 5.454672], [2.100547, 0.273374, 4.888742], [0.696699, 2.652638, 16.048081], [2.113673, 4.927736, 15.40637], [0.697204, -1.160154, 14.740113], [2.110641, 1.186288, 14.128234], [0.700053, 3.536996, 13.407196], [2.11338, 5.897275, 12.784135], [0.701555, -0.207454, 12.123822], [2.110702, 2.134715, 11.460336], [0.702839, 4.503658, 10.805763], [2.119123, 6.857832, 10.1441], [0.700526, 0.744081, 9.466917], [2.107615, 3.087866, 8.820799], [0.712123, 5.48056, 8.196851], [2.105922, 7.792782, 7.492277], [0.677177, 1.68776, 6.822905], [2.069877, 4.019208, 6.193576], [3.521543, 6.266851, 17.341852], [4.935829, 0.188424, 16.78053], [3.521543, 1.804539, 18.551038], [4.928532, 4.294906, 18.879757], [3.521543, -1.75933, 19.946446], [4.929184, 0.511276, 20.56002], [3.521543, 2.933512, 20.994565], [4.949614, 5.236253, 21.733287], [3.521543, 1.075747, 0.56889], [4.935927, 3.466128, 0.973868], [3.521543, 5.728889, 1.385026], [4.907717, 7.839016, 2.330109], [3.521543, 2.613419, 4.206845], [4.886448, 4.884267, 3.583285], [3.521543, 6.434036, 5.488724], [4.942539, 0.273374, 4.888742], [3.521543, 2.65357, 16.046092], [4.929414, 4.927736, 15.40637], [3.521543, -1.163207, 14.750397], [4.932446, 1.186288, 14.128234], [3.521543, 3.541671, 13.401892], [4.929706, 5.897275, 12.784135], [3.521543, -0.20396, 12.129033], [4.932385, 2.134715, 11.460336], [3.521543, 4.498907, 10.774634], [4.923964, 6.857832, 10.1441], [3.521543, 0.736064, 9.47721], [4.935472, 3.087866, 8.820799], [3.521543, 5.443239, 8.119954], [4.937165, 7.792782, 7.492277], [3.521543, 1.682908, 6.856639], [4.973209, 4.019208, 6.193576], [6.346002, 6.256242, 17.310634], [7.756971, 0.19026, 16.802804], [6.328469, 1.83742, 18.560337], [7.756971, 4.291242, 18.868909], [6.331758, -1.771876, 19.882123], [7.756971, 0.501013, 20.455382], [6.341134, 2.932799, 21.036785], [7.756971, 5.2468, 21.68563], [6.342692, 1.068229, 0.390466], [7.756971, 3.445955, 0.823041], [6.409046, 5.760817, 1.520223], [7.756971, 8.082356, 2.266512], [5.7996, 1.867152, 2.904983], [7.756971, 3.372173, 3.768958], [6.359255, 6.361516, 5.454672], [7.756971, 0.231918, 4.85837], [6.346388, 2.652638, 16.048081], [7.756971, 4.924346, 15.397554], [6.345882, -1.160154, 14.740113], [7.756971, 1.182292, 14.134139], [6.343034, 3.536996, 13.407196], [7.756971, 5.895547, 12.785773], [6.341532, -0.207454, 12.123822], [7.756971, 2.123439, 11.473781], [6.340248, 4.503658, 10.805763], [7.756971, 6.866228, 10.159441], [6.34256, 0.744081, 9.466917], [7.756971, 3.096493, 8.879346], [6.330964, 5.48056, 8.196851], [7.756971, 7.788325, 7.519353], [6.36591, 1.68776, 6.822905], [7.756971, 4.08125, 6.324225]]}, "relaxed_by_dft_angstrom": {"symbols": ["Al", "Al", "Al", "Al", "Al", "Al", "Al", "Al", "Al", "Al", "Al", "Al", "Al", "Al", "Al", "Al", "Al", "Al", "Al", "Al", "Al", "Al", "Al", "Al", "Al", "Al", "Al", "Al", "Al", "Al", "Al", "Al", "Al", "Al", "Al", "Al", "Al", "Al", "Al", "Al", "Al", "Al", "Al", "Al", "Al", "Al", "Al", "Al", "Al", "Al", "Al", "Al", "Al", "Al", "Al", "Al", "Al", "Al", "Al", "Al", "Al", "Al", "Al", "Al", "Al", "Al", "Al", "Al", "Al", "Al", "Al", "Al", "Al", "Al", "Al", "Al", "Al", "Br", "Al", "Al", "Al", "Al", "Al", "Al", "Al", "Al", "Al", "Al", "Al", "Al", "Al", "Al", "Al", "Al", "Al", "Al"], "cell": [[8.470856, 0.0, 0.0], [0.0, 8.470856, 0.0], [0.0, -1.976533, 22.169873]], "positions": [[0.695662, 6.280555, 17.308207], [2.106854, 0.2041, 16.803548], [0.71607, 1.827535, 18.579806], [2.114855, 4.292064, 18.835087], [0.709326, -1.787458, 19.886522], [2.110078, 0.500199, 20.558078], [0.702835, 2.942533, 21.035028], [2.096078, 5.229583, 21.717041], [0.700523, 1.080937, 0.401205], [2.109393, 3.47821, 0.951003], [0.643538, 5.795379, 1.530369], [2.131802, 7.882918, 2.303329], [1.253026, 1.873118, 2.94111], [2.168327, 4.88043, 3.567655], [0.684325, 6.340426, 5.418086], [2.099354, 0.249981, 4.89216], [0.696283, 2.666187, 16.075231], [2.1117, 4.933398, 15.414168], [0.697598, -1.150437, 14.739361], [2.110883, 1.193898, 14.138638], [0.699014, 3.53944, 13.412245], [2.113216, 5.89944, 12.787604], [0.701091, -0.207327, 12.123868], [2.109193, 2.133269, 11.463739], [0.699705, 4.501324, 10.806483], [2.111556, 6.849816, 10.142125], [0.698125, 0.730574, 9.46123], [2.108265, 3.07935, 8.833009], [0.70544, 5.464016, 8.183332], [2.102623, 7.772567, 7.495085], [0.689131, 1.686147, 6.817672], [2.082318, 4.012342, 6.198654], [3.521543, 6.288098, 17.333791], [4.936232, 0.2041, 16.803548], [3.521543, 1.8109, 18.571521], [4.928231, 4.292064, 18.835087], [3.521543, -1.767942, 19.937511], [4.933008, 0.500199, 20.558078], [3.521543, 2.937648, 21.009841], [4.947009, 5.229583, 21.717041], [3.521543, 1.088487, 0.535106], [4.933693, 3.47821, 0.951003], [3.521543, 5.768687, 1.395718], [4.911285, 7.882918, 2.303329], [3.521543, 2.607725, 4.257476], [4.874759, 4.88043, 3.567655], [3.521543, 6.409723, 5.480145], [4.943732, 0.249981, 4.89216], [3.521543, 2.659702, 16.065067], [4.931387, 4.933398, 15.414168], [3.521543, -1.154859, 14.752229], [4.932204, 1.193898, 14.138638], [3.521543, 3.54157, 13.408572], [4.92987, 5.89944, 12.787604], [3.521543, -0.20499, 12.128919], [4.933893, 2.133269, 11.463739], [3.521543, 4.497718, 10.7829], [4.931531, 6.849816, 10.142125], [3.521543, 0.722622, 9.478149], [4.934822, 3.07935, 8.833009], [3.521543, 5.430952, 8.133807], [4.940464, 7.772567, 7.495085], [3.521543, 1.670995, 6.855492], [4.960768, 4.012342, 6.198654], [6.347424, 6.280555, 17.308207], [7.756971, 0.207385, 16.816058], [6.327016, 1.827535, 18.579806], [7.756971, 4.28812, 18.822256], [6.33376, -1.787458, 19.886522], [7.756971, 0.479376, 20.465238], [6.340251, 2.942533, 21.035028], [7.756971, 5.243709, 21.687463], [6.342563, 1.080937, 0.401205], [7.756971, 3.47191, 0.792841], [6.399548, 5.795379, 1.530369], [7.756971, 8.106542, 2.278407], [5.790061, 1.873118, 2.94111], [7.756971, 3.319057, 3.746698], [6.358761, 6.340426, 5.418086], [7.756971, 0.19884, 4.880781], [6.346804, 2.666187, 16.075231], [7.756971, 4.931625, 15.406656], [6.345489, -1.150437, 14.739361], [7.756971, 1.191817, 14.144718], [6.344072, 3.53944, 13.412245], [7.756971, 5.896963, 12.783545], [6.341995, -0.207327, 12.123868], [7.756971, 2.118962, 11.468078], [6.343381, 4.501324, 10.806483], [7.756971, 6.857765, 10.161197], [6.344962, 0.730574, 9.46123], [7.756971, 3.089584, 8.871115], [6.337646, 5.464016, 8.183332], [7.756971, 7.775359, 7.514662], [6.353955, 1.686147, 6.817672], [7.756971, 4.068876, 6.297731]]}}, {"cell": "Σ9(221) tilt boundary with one Br", "site": "in place of one Al, 1.1 Å from site 1, with like sites only 2.82 Å apart, 3 neighbours at 2.59–2.61 Å and the next at 2.94", "energy_from_the_grain_eV": -1.338, "k_mesh": [6, 6, 2], "energy_eV": -54125.39588101989, "stress_GPa": [[0.0333, -0.0, -0.0], [-0.0, -0.7633, 0.0365], [-0.0, 0.0365, -1.4715]], "total_site_moment_bohr_magnetons": 0.0, "start_made_by": "relaxation in the learned potential PET-OMat", "start_angstrom": {"symbols": ["Al", "Al", "Al", "Al", "Al", "Al", "Al", "Al", "Al", "Al", "Al", "Al", "Al", "Al", "Al", "Al", "Al", "Al", "Al", "Al", "Al", "Al", "Al", "Al", "Al", "Al", "Al", "Al", "Al", "Al", "Al", "Al", "Br", "Al", "Al", "Al", "Al", "Al", "Al", "Al", "Al", "Al", "Al", "Al", "Al", "Al", "Al", "Al", "Al", "Al", "Al", "Al", "Al", "Al", "Al", "Al", "Al", "Al", "Al", "Al", "Al", "Al", "Al", "Al", "Al", "Al", "Al", "Al", "Al", "Al", "Al", "Al", "Al", "Al", "Al", "Al", "Al", "Al", "Al", "Al", "Al", "Al", "Al", "Al", "Al", "Al", "Al", "Al", "Al", "Al", "Al", "Al", "Al", "Al", "Al", "Al"], "cell": [[8.470856, 0.0, 0.0], [0.0, 8.470856, 0.0], [0.0, -1.976533, 22.169873]], "positions": [[0.652113, 5.797505, 17.337712], [1.667271, 0.460829, 16.62273], [0.702831, 1.883546, 18.648217], [2.124895, 4.27491, 19.177987], [0.731299, -1.811201, 19.918546], [2.132234, 0.492871, 20.586177], [0.699334, 2.85775, 21.234217], [2.091012, 5.177192, 21.885778], [0.7022, 1.061619, 0.430277], [2.107256, 3.386852, 1.050697], [0.686479, 5.785716, 1.690846], [2.10226, 8.058047, 2.348721], [0.698976, 2.041277, 3.155378], [2.10698, 4.456418, 3.607772], [0.697536, 6.338953, 5.235931], [2.109363, 0.297739, 4.877783], [0.671244, 2.929587, 16.127214], [2.170175, 4.990285, 15.258304], [0.692519, -1.166194, 14.767923], [2.0994, 1.215511, 14.080407], [0.711608, 3.525736, 13.343764], [2.099603, 5.904303, 12.6604], [0.689492, -0.193683, 12.109801], [2.103935, 2.114992, 11.385767], [0.693911, 4.490328, 10.712479], [2.10033, 6.856982, 10.060301], [0.692355, 0.714824, 9.391413], [2.106251, 3.067688, 8.790883], [0.697003, 5.440671, 8.057473], [2.109176, 7.738407, 7.403462], [0.695645, 1.67401, 6.776195], [2.10929, 3.978853, 6.185569], [3.521545, 7.278685, 17.531718], [5.375819, 0.460829, 16.62273], [3.521545, 1.926616, 18.591532], [4.918194, 4.27491, 19.177987], [3.521545, -1.882551, 20.067757], [4.910855, 0.492871, 20.586177], [3.521545, 2.858461, 21.257528], [4.952077, 5.177192, 21.885778], [3.521545, 1.05141, 0.494175], [4.935833, 3.386852, 1.050697], [3.521545, 5.780174, 1.70045], [4.940829, 8.058047, 2.348721], [3.521545, 2.049406, 3.167814], [4.936109, 4.456418, 3.607772], [3.521545, 6.340672, 5.241829], [4.933727, 0.297739, 4.877783], [3.521545, 2.657704, 16.004571], [4.872915, 4.990285, 15.258304], [3.521545, -1.140833, 14.596847], [4.943689, 1.215511, 14.080407], [3.521545, 3.515893, 13.297399], [4.943486, 5.904303, 12.6604], [3.521545, -0.196727, 12.026478], [4.939154, 2.114992, 11.385767], [3.521545, 4.499236, 10.695991], [4.942759, 6.856982, 10.060301], [3.521545, 0.717231, 9.377954], [4.936838, 3.067688, 8.790883], [3.521545, 5.443334, 8.059805], [4.933913, 7.738407, 7.403462], [3.521545, 1.678251, 6.776556], [4.9338, 3.978853, 6.185569], [6.390977, 5.797505, 17.337712], [7.756973, -0.38014, 17.820225], [6.340259, 1.883546, 18.648217], [7.756973, 4.200763, 19.193708], [6.311791, -1.811201, 19.918546], [7.756973, 0.486251, 20.599746], [6.343756, 2.85775, 21.234217], [7.756973, 5.22312, 21.806135], [6.34089, 1.061619, 0.430277], [7.756973, 3.392171, 1.056669], [6.35661, 5.785716, 1.690846], [7.756973, 8.076131, 2.309039], [6.344113, 2.041277, 3.155378], [7.756973, 4.446474, 3.614766], [6.345554, 6.338953, 5.235931], [7.756973, 0.293041, 4.863439], [6.371845, 2.929587, 16.127214], [7.756973, 5.017398, 15.126869], [6.35057, -1.166194, 14.767923], [7.756973, 1.221029, 14.294433], [6.331481, 3.525736, 13.343764], [7.756973, 5.923581, 12.624432], [6.353597, -0.193683, 12.109801], [7.756973, 2.104197, 11.43777], [6.349179, 4.490328, 10.712479], [7.756973, 6.859457, 10.042413], [6.350734, 0.714824, 9.391413], [7.756973, 3.061812, 8.802836], [6.346087, 5.440671, 8.057473], [7.756973, 7.739033, 7.391754], [6.347444, 1.67401, 6.776195], [7.756973, 3.976184, 6.192311]]}, "relaxed_by_dft_angstrom": {"symbols": ["Al", "Al", "Al", "Al", "Al", "Al", "Al", "Al", "Al", "Al", "Al", "Al", "Al", "Al", "Al", "Al", "Al", "Al", "Al", "Al", "Al", "Al", "Al", "Al", "Al", "Al", "Al", "Al", "Al", "Al", "Al", "Al", "Br", "Al", "Al", "Al", "Al", "Al", "Al", "Al", "Al", "Al", "Al", "Al", "Al", "Al", "Al", "Al", "Al", "Al", "Al", "Al", "Al", "Al", "Al", "Al", "Al", "Al", "Al", "Al", "Al", "Al", "Al", "Al", "Al", "Al", "Al", "Al", "Al", "Al", "Al", "Al", "Al", "Al", "Al", "Al", "Al", "Al", "Al", "Al", "Al", "Al", "Al", "Al", "Al", "Al", "Al", "Al", "Al", "Al", "Al", "Al", "Al", "Al", "Al", "Al"], "cell": [[8.470856, 0.0, 0.0], [0.0, 8.470856, 0.0], [0.0, -1.976533, 22.169873]], "positions": [[0.637321, 5.778627, 17.328802], [1.670213, 0.435588, 16.677866], [0.708208, 1.915341, 18.647543], [2.12693, 4.292214, 19.147442], [0.718607, -1.814121, 19.916281], [2.123644, 0.479421, 20.576622], [0.704332, 2.867472, 21.2379], [2.098951, 5.190366, 21.873856], [0.697588, 1.070774, 0.434845], [2.111779, 3.396569, 1.03768], [0.69589, 5.791736, 1.685632], [2.101773, 8.062136, 2.346946], [0.700105, 2.026865, 3.149326], [2.104271, 4.449399, 3.604943], [0.696756, 6.339979, 5.256138], [2.107805, 0.300696, 4.875391], [0.673065, 2.862214, 16.082741], [2.161823, 4.962274, 15.283164], [0.685626, -1.161064, 14.751933], [2.099666, 1.219716, 14.090651], [0.715319, 3.551486, 13.325976], [2.101171, 5.914128, 12.68154], [0.695792, -0.196403, 12.089115], [2.105685, 2.123452, 11.393191], [0.695635, 4.497607, 10.71452], [2.104452, 6.852303, 10.064705], [0.692968, 0.714175, 9.395425], [2.109114, 3.067965, 8.79139], [0.698265, 5.43827, 8.057755], [2.107464, 7.738754, 7.405134], [0.697833, 1.673908, 6.776681], [2.114758, 3.974471, 6.189858], [3.521545, 7.310447, 17.530269], [5.372877, 0.435588, 16.677866], [3.521545, 1.967101, 18.623901], [4.916159, 4.292214, 19.147442], [3.521545, -1.883055, 20.040011], [4.919446, 0.479421, 20.576622], [3.521545, 2.869212, 21.259246], [4.944138, 5.190366, 21.873856], [3.521545, 1.057173, 0.483563], [4.931311, 3.396569, 1.03768], [3.521545, 5.785906, 1.708271], [4.941317, 8.062136, 2.346946], [3.521545, 2.044421, 3.160854], [4.938819, 4.449399, 3.604943], [3.521545, 6.336918, 5.24926], [4.935285, 0.300696, 4.875391], [3.521545, 2.628499, 16.028581], [4.881267, 4.962274, 15.283164], [3.521545, -1.138374, 14.590211], [4.943424, 1.219716, 14.090651], [3.521545, 3.530124, 13.303758], [4.941919, 5.914128, 12.68154], [3.521545, -0.186692, 12.036677], [4.937404, 2.123452, 11.393191], [3.521545, 4.50667, 10.705486], [4.938637, 6.852303, 10.064705], [3.521545, 0.717172, 9.384893], [4.933976, 3.067965, 8.79139], [3.521545, 5.443387, 8.058246], [4.935626, 7.738754, 7.405134], [3.521545, 1.674757, 6.77305], [4.928331, 3.974471, 6.189858], [6.405769, 5.778627, 17.328802], [7.756973, -0.392632, 17.894857], [6.334882, 1.915341, 18.647543], [7.756973, 4.215788, 19.188087], [6.324482, -1.814121, 19.916281], [7.756973, 0.487186, 20.578757], [6.338758, 2.867472, 21.2379], [7.756973, 5.221675, 21.818736], [6.345501, 1.070774, 0.434845], [7.756973, 3.402738, 1.040054], [6.3472, 5.791736, 1.685632], [7.756973, 8.070791, 2.313661], [6.342984, 2.026865, 3.149326], [7.756973, 4.440389, 3.606067], [6.346333, 6.339979, 5.256138], [7.756973, 0.290742, 4.867924], [6.370024, 2.862214, 16.082741], [7.756973, 4.974173, 15.154948], [6.357464, -1.161064, 14.751933], [7.756973, 1.21593, 14.194082], [6.327771, 3.551486, 13.325976], [7.756973, 5.926427, 12.66046], [6.347297, -0.196403, 12.089115], [7.756973, 2.114214, 11.427709], [6.347455, 4.497607, 10.71452], [7.756973, 6.852609, 10.051609], [6.350121, 0.714175, 9.395425], [7.756973, 3.068724, 8.796138], [6.344824, 5.43827, 8.057755], [7.756973, 7.74347, 7.405353], [6.345256, 1.673908, 6.776681], [7.756973, 3.973575, 6.188492]]}}, {"cell": "clean Σ5(100) twist boundary", "dft_version": "0.2.0", "k_mesh": [6, 6, 3], "energy_eV": -54036.166328164334, "stress_GPa": [[-0.0822, -0.0, -0.0], [-0.0, -0.0822, -0.0], [-0.0, -0.0, 0.0607]], "total_site_moment_bohr_magnetons": 0.0, "start_made_by": "relaxation in the learned potential PET-OMat", "start_angstrom": {"symbols": ["Al", "Al", "Al", "Al", "Al", "Al", "Al", "Al", "Al", "Al", "Al", "Al", "Al", "Al", "Al", "Al", "Al", "Al", "Al", "Al", "Al", "Al", "Al", "Al", "Al", "Al", "Al", "Al", "Al", "Al", "Al", "Al", "Al", "Al", "Al", "Al", "Al", "Al", "Al", "Al", "Al", "Al", "Al", "Al", "Al", "Al", "Al", "Al", "Al", "Al", "Al", "Al", "Al", "Al", "Al", "Al", "Al", "Al", "Al", "Al", "Al", "Al", "Al", "Al", "Al", "Al", "Al", "Al", "Al", "Al", "Al", "Al", "Al", "Al", "Al", "Al", "Al", "Al", "Al", "Al", "Al", "Al", "Al", "Al", "Al", "Al", "Al", "Al", "Al", "Al", "Al", "Al", "Al", "Al", "Al", "Al", "Al", "Al", "Al", "Al"], "cell": [[8.470856, -2.823619, 0.0], [2.823619, 8.470856, 0.0], [0.0, 0.0, 20.58118]], "positions": [[8.517348, 2.844556, 16.66995], [2.781932, 2.82742, 16.66995], [2.834589, 5.615518, 16.66995], [8.473259, -2.81125, 16.311256], [8.464691, 0.056458, 16.66995], [9.920621, 4.264508, 18.564726], [4.254542, 4.212245, 18.564726], [7.044739, 1.459731, 18.564726], [1.37866, 1.407468, 18.564726], [9.885069, 1.424179, 18.669781], [8.473259, -2.81125, 0.010575], [8.441166, 0.01329, 0.010575], [8.47418, 2.868081, 0.010575], [2.8251, 2.803895, 0.010575], [2.858114, 5.658686, 0.010575], [1.37866, 1.407468, 2.037605], [9.885069, 1.424179, 1.93255], [9.920621, 4.264508, 2.037605], [4.254542, 4.212245, 2.037605], [7.044739, 1.459731, 2.037605], [2.781932, 2.82742, 3.932381], [2.834589, 5.615518, 3.932381], [5.64964, 2.835988, 4.291075], [8.464691, 0.056458, 3.932381], [8.517348, 2.844556, 3.932381], [3.141691, 6.536823, 14.222971], [8.15759, -0.864847, 14.222971], [7.596043, 3.151658, 14.222971], [9.885069, 1.424179, 14.581665], [3.703238, 2.520319, 14.222971], [7.943236, 1.160232, 12.328196], [1.678159, 2.305965, 12.328196], [9.621122, 3.366012, 12.328196], [3.356045, 4.511744, 12.328196], [5.64964, 2.835988, 12.22314], [9.885069, 1.424179, 10.301166], [3.654588, 2.527399, 10.301166], [3.13461, 6.488174, 10.301166], [8.16467, -0.816198, 10.301166], [7.644692, 3.144577, 10.301166], [3.356045, 4.511744, 8.274135], [8.473259, -2.81125, 8.379191], [7.943236, 1.160232, 8.274135], [1.678159, 2.305965, 8.274135], [9.621122, 3.366012, 8.274135], [8.15759, -0.864847, 6.37936], [7.596043, 3.151658, 6.37936], [9.885069, 1.424179, 6.020666], [3.703238, 2.520319, 6.37936], [3.141691, 6.536823, 6.37936], [2.870111, 0.020937, 16.66995], [8.42917, 5.651039, 16.66995], [5.658208, -0.03172, 16.66995], [5.64964, 2.835988, 16.311256], [5.641073, 5.703696, 16.66995], [4.273384, 1.44089, 18.564726], [7.078161, -1.434993, 18.564726], [4.22112, 7.106969, 18.564726], [7.025897, 4.231086, 18.564726], [4.237831, -1.39944, 18.669781], [5.64964, 2.835988, 0.010575], [5.617548, 5.660528, 0.010575], [2.826943, 0.044462, 0.010575], [8.472338, 5.627514, 0.010575], [5.681733, 0.011448, 0.010575], [7.025897, 4.231086, 2.037605], [4.237831, -1.39944, 1.93255], [4.273384, 1.44089, 2.037605], [7.078161, -1.434993, 2.037605], [4.22112, 7.106969, 2.037605], [8.42917, 5.651039, 3.932381], [5.658208, -0.03172, 3.932381], [0.002403, 0.012369, 4.291075], [5.641073, 5.703696, 3.932381], [2.870111, 0.020937, 3.932381], [5.96531, 0.889586, 14.222971], [5.333971, 4.782391, 14.222971], [1.948805, 0.328039, 14.222971], [4.237831, -1.39944, 14.581665], [9.350475, 5.343937, 14.222971], [5.119617, 6.80747, 12.328196], [7.325396, 5.129583, 12.328196], [3.973885, 0.542393, 12.328196], [6.179664, -1.135494, 12.328196], [0.002403, 0.012369, 12.22314], [4.237831, -1.39944, 10.301166], [9.301826, 5.351018, 10.301166], [5.958229, 0.840936, 10.301166], [5.341052, 4.83104, 10.301166], [1.997455, 0.320958, 10.301166], [6.179664, -1.135494, 8.274135], [5.64964, 2.835988, 8.379191], [5.119617, 6.80747, 8.274135], [7.325396, 5.129583, 8.274135], [3.973885, 0.542393, 8.274135], [5.333971, 4.782391, 6.37936], [1.948805, 0.328039, 6.37936], [4.237831, -1.39944, 6.020666], [9.350475, 5.343937, 6.37936], [5.96531, 0.889586, 6.37936]]}, "relaxed_by_dft_angstrom": {"symbols": ["Al", "Al", "Al", "Al", "Al", "Al", "Al", "Al", "Al", "Al", "Al", "Al", "Al", "Al", "Al", "Al", "Al", "Al", "Al", "Al", "Al", "Al", "Al", "Al", "Al", "Al", "Al", "Al", "Al", "Al", "Al", "Al", "Al", "Al", "Al", "Al", "Al", "Al", "Al", "Al", "Al", "Al", "Al", "Al", "Al", "Al", "Al", "Al", "Al", "Al", "Al", "Al", "Al", "Al", "Al", "Al", "Al", "Al", "Al", "Al", "Al", "Al", "Al", "Al", "Al", "Al", "Al", "Al", "Al", "Al", "Al", "Al", "Al", "Al", "Al", "Al", "Al", "Al", "Al", "Al", "Al", "Al", "Al", "Al", "Al", "Al", "Al", "Al", "Al", "Al", "Al", "Al", "Al", "Al", "Al", "Al", "Al", "Al", "Al", "Al"], "cell": [[8.470856, -2.823619, 0.0], [2.823619, 8.470856, 0.0], [0.0, 0.0, 20.58118]], "positions": [[8.516892, 2.835387, 16.662314], [2.782389, 2.836589, 16.662314], [2.825421, 5.615974, 16.662314], [8.473259, -2.811249, 16.359196], [8.47386, 0.056002, 16.662314], [9.909725, 4.260943, 18.573908], [4.250977, 4.223141, 18.573908], [7.048304, 1.448835, 18.573908], [1.389556, 1.411033, 18.573908], [9.885068, 1.424179, 18.658242], [8.473259, -2.811249, 0.010576], [8.453695, 0.012795, 0.010576], [8.473685, 2.855552, 0.010576], [2.825596, 2.816424, 0.010576], [2.845586, 5.659181, 0.010576], [1.389556, 1.411033, 2.028423], [9.885068, 1.424179, 1.944089], [9.909725, 4.260943, 2.028423], [4.250977, 4.223141, 2.028423], [7.048304, 1.448835, 2.028423], [2.782389, 2.836589, 3.940017], [2.825421, 5.615974, 3.940017], [5.64964, 2.835988, 4.243135], [8.47386, 0.056002, 3.940017], [8.516892, 2.835387, 3.940017], [3.134082, 6.541959, 14.230607], [8.165199, -0.869983, 14.230607], [7.590907, 3.144048, 14.230607], [9.885068, 1.424179, 14.533725], [3.708374, 2.527928, 14.230607], [7.933846, 1.153654, 12.319013], [1.684737, 2.296575, 12.319013], [9.614544, 3.375401, 12.319013], [3.365435, 4.518322, 12.319013], [5.64964, 2.835988, 12.234679], [9.885068, 1.424179, 10.301166], [3.66171, 2.53772, 10.301166], [3.12429, 6.495295, 10.301166], [8.174991, -0.823319, 10.301166], [7.637571, 3.134256, 10.301166], [3.365435, 4.518322, 8.283318], [8.473259, -2.811249, 8.367652], [7.933846, 1.153654, 8.283318], [1.684737, 2.296575, 8.283318], [9.614544, 3.375401, 8.283318], [8.165199, -0.869983, 6.371724], [7.590907, 3.144048, 6.371724], [9.885068, 1.424179, 6.068606], [3.708374, 2.527928, 6.371724], [3.134082, 6.541959, 6.371724], [2.869654, 0.011768, 16.662314], [8.429627, 5.660208, 16.662314], [5.649039, -0.031263, 16.662314], [5.64964, 2.835988, 16.359196], [5.650242, 5.703239, 16.662314], [4.262487, 1.437325, 18.573908], [7.074596, -1.424096, 18.573908], [4.224685, 7.096072, 18.573908], [7.036793, 4.234651, 18.573908], [4.237831, -1.39944, 18.658242], [5.64964, 2.835988, 0.010576], [5.630077, 5.660033, 0.010576], [2.826447, 0.031933, 0.010576], [8.472833, 5.640043, 0.010576], [5.669204, 0.011943, 0.010576], [7.036793, 4.234651, 2.028423], [4.237831, -1.39944, 1.944089], [4.262487, 1.437325, 2.028423], [7.074596, -1.424096, 2.028423], [4.224685, 7.096072, 2.028423], [8.429627, 5.660208, 3.940017], [5.649039, -0.031263, 3.940017], [0.002403, 0.01237, 4.243135], [5.650242, 5.703239, 3.940017], [2.869654, 0.011768, 3.940017], [5.957701, 0.894722, 14.230607], [5.34158, 4.777254, 14.230607], [1.943669, 0.32043, 14.230607], [4.237831, -1.39944, 14.533725], [9.355611, 5.351546, 14.230607], [5.110227, 6.800892, 12.319013], [7.331974, 5.120194, 12.319013], [3.967307, 0.551783, 12.319013], [6.189053, -1.128916, 12.319013], [0.002403, 0.01237, 12.234679], [4.237831, -1.39944, 10.301166], [9.308947, 5.361338, 10.301166], [5.947909, 0.848057, 10.301166], [5.351372, 4.823919, 10.301166], [1.990334, 0.310638, 10.301166], [6.189053, -1.128916, 8.283318], [5.64964, 2.835988, 8.367652], [5.110227, 6.800892, 8.283318], [7.331974, 5.120194, 8.283318], [3.967307, 0.551783, 8.283318], [5.34158, 4.777254, 6.371724], [1.943669, 0.32043, 6.371724], [4.237831, -1.39944, 6.068606], [9.355611, 5.351546, 6.371724], [5.957701, 0.894722, 6.371724]]}}, {"cell": "Σ5(100) twist boundary with one Br", "site": "in place of one Al, 0.6 Å from site 1, with like sites only 2.62 Å apart, 11 neighbours at 2.39–3.32 Å and the next at 3.67", "energy_from_the_grain_eV": -1.223, "k_mesh": [6, 6, 3], "energy_eV": -56287.54389671359, "stress_GPa": [[-0.9607, 0.0186, 0.1156], [0.0186, -0.6634, -0.0347], [0.1156, -0.0347, -0.8141]], "total_site_moment_bohr_magnetons": 0.0, "start_made_by": "relaxation in the learned potential PET-OMat", "start_angstrom": {"symbols": ["Al", "Al", "Al", "Al", "Al", "Al", "Al", "Al", "Al", "Al", "Al", "Al", "Al", "Al", "Al", "Al", "Al", "Al", "Al", "Al", "Al", "Al", "Al", "Al", "Al", "Al", "Al", "Al", "Al", "Al", "Al", "Al", "Al", "Al", "Al", "Al", "Al", "Al", "Al", "Al", "Al", "Al", "Al", "Al", "Al", "Al", "Br", "Al", "Al", "Al", "Al", "Al", "Al", "Al", "Al", "Al", "Al", "Al", "Al", "Al", "Al", "Al", "Al", "Al", "Al", "Al", "Al", "Al", "Al", "Al", "Al", "Al", "Al", "Al", "Al", "Al", "Al", "Al", "Al", "Al", "Al", "Al", "Al", "Al", "Al", "Al", "Al", "Al", "Al", "Al", "Al", "Al", "Al", "Al", "Al", "Al", "Al", "Al", "Al", "Al"], "cell": [[8.470856, -2.823619, 0.0], [2.823619, 8.470856, 0.0], [0.0, 0.0, 20.58118]], "positions": [[8.526613, 2.828136, 16.675204], [2.786208, 2.826709, 16.664265], [2.841052, 5.60589, 16.659637], [8.473949, -2.815214, 16.370359], [8.486602, 0.052454, 16.674006], [9.920163, 4.25195, 18.571748], [4.265829, 4.21201, 18.56512], [7.062939, 1.440678, 18.579377], [1.400008, 1.397809, 18.563576], [9.898034, 1.420235, 18.654577], [8.494117, -2.805023, -0.009363], [8.463767, -0.000839, -0.013874], [8.495828, 2.844987, 0.034409], [2.858926, 2.776908, -0.047232], [2.870316, 5.664779, -0.024097], [1.381673, 1.367194, 2.023467], [9.963872, 1.344192, 1.851895], [9.992468, 4.312318, 2.00011], [4.23591, 4.220068, 1.983652], [7.015142, 1.416636, 2.012675], [2.733814, 2.798038, 3.92507], [2.848758, 5.596524, 3.972665], [5.439249, 2.811655, 4.059861], [8.48741, 0.05167, 3.944326], [8.643408, 2.763487, 3.65585], [3.121417, 6.560776, 14.244519], [8.15246, -0.850367, 14.250577], [7.581887, 3.172095, 14.262071], [9.879388, 1.433593, 14.544632], [3.708654, 2.550401, 14.241797], [7.919891, 1.182692, 12.352247], [1.676922, 2.3192, 12.351983], [9.59732, 3.391677, 12.346761], [3.358899, 4.540938, 12.339253], [5.647579, 2.870281, 12.261605], [9.884768, 1.437427, 10.35175], [3.669887, 2.553256, 10.327616], [3.093267, 6.524392, 10.335848], [8.184624, -0.783008, 10.356204], [7.619793, 3.165122, 10.308061], [3.338189, 4.535435, 8.339853], [8.481151, -2.752255, 8.423944], [7.914918, 1.164498, 8.372265], [1.718488, 2.298784, 8.320156], [9.586965, 3.427955, 8.341831], [8.199057, -0.776128, 6.420735], [7.62052, 3.137408, 5.82434], [10.059167, 1.314971, 6.120144], [3.797083, 2.494685, 6.349225], [3.024266, 6.593225, 6.409714], [2.886196, 0.001257, 16.668198], [8.434933, 5.647622, 16.67075], [5.669575, -0.045485, 16.661176], [5.649438, 2.834118, 16.375824], [5.669369, 5.697665, 16.68028], [4.285401, 1.42238, 18.554935], [7.085046, -1.437915, 18.568387], [4.236732, 7.087884, 18.565372], [7.051342, 4.221845, 18.58729], [4.254379, -1.412408, 18.658493], [5.667471, 2.819009, 0.006321], [5.648143, 5.641957, 0.006033], [2.82967, -0.000859, -0.00843], [8.488343, 5.625425, 0.015152], [5.67518, -0.007133, -0.005714], [7.042229, 4.224799, 2.038855], [4.252162, -1.410218, 1.941139], [4.215094, 1.396144, 1.983959], [7.082797, -1.389593, 2.019913], [4.25821, 7.059052, 2.033872], [8.485261, 5.71111, 3.922149], [5.646767, -0.000961, 3.965593], [0.002856, 0.010296, 4.271629], [5.683827, 5.665435, 3.941101], [2.870604, -0.026329, 3.96001], [5.948104, 0.918657, 14.251225], [5.326393, 4.798184, 14.256687], [1.935942, 0.344115, 14.260518], [4.232689, -1.394306, 14.541542], [9.351648, 5.372312, 14.246064], [5.102748, 6.822645, 12.35059], [7.321807, 5.138845, 12.345844], [3.955135, 0.575242, 12.351948], [6.176983, -1.104266, 12.344209], [-0.003512, 0.030324, 12.267829], [4.208028, -1.396252, 10.336806], [9.303979, 5.390161, 10.359548], [5.920288, 0.875597, 10.36237], [5.325251, 4.852398, 10.33728], [1.983162, 0.331564, 10.352339], [6.19013, -1.091104, 8.402458], [5.642617, 2.863285, 8.375073], [5.047071, 6.824861, 8.320722], [7.30564, 5.154943, 8.315341], [3.930397, 0.541671, 8.330499], [5.217226, 4.841427, 6.387337], [1.935358, 0.325533, 6.386491], [4.194235, -1.454209, 6.095624], [9.378587, 5.526187, 6.439276], [5.906686, 0.807318, 6.440576]]}, "relaxed_by_dft_angstrom": {"symbols": ["Al", "Al", "Al", "Al", "Al", "Al", "Al", "Al", "Al", "Al", "Al", "Al", "Al", "Al", "Al", "Al", "Al", "Al", "Al", "Al", "Al", "Al", "Al", "Al", "Al", "Al", "Al", "Al", "Al", "Al", "Al", "Al", "Al", "Al", "Al", "Al", "Al", "Al", "Al", "Al", "Al", "Al", "Al", "Al", "Al", "Al", "Br", "Al", "Al", "Al", "Al", "Al", "Al", "Al", "Al", "Al", "Al", "Al", "Al", "Al", "Al", "Al", "Al", "Al", "Al", "Al", "Al", "Al", "Al", "Al", "Al", "Al", "Al", "Al", "Al", "Al", "Al", "Al", "Al", "Al", "Al", "Al", "Al", "Al", "Al", "Al", "Al", "Al", "Al", "Al", "Al", "Al", "Al", "Al", "Al", "Al", "Al", "Al", "Al", "Al"], "cell": [[8.470856, -2.823619, 0.0], [2.823619, 8.470856, 0.0], [0.0, 0.0, 20.58118]], "positions": [[8.527292, 2.828718, 16.675692], [2.787286, 2.824839, 16.6679], [2.839859, 5.60034, 16.661802], [8.474229, -2.819967, 16.369743], [8.48438, 0.052245, 16.675308], [9.921524, 4.24946, 18.572804], [4.266737, 4.210312, 18.56928], [7.060828, 1.440588, 18.575307], [1.398893, 1.397003, 18.564993], [9.899319, 1.417647, 18.656811], [8.494774, -2.811566, -0.010089], [8.467106, -0.002256, -0.012138], [8.498771, 2.846465, 0.018732], [2.855157, 2.781954, -0.035303], [2.876823, 5.660474, -0.018684], [1.393045, 1.375392, 2.01178], [9.958957, 1.358369, 1.848553], [9.985123, 4.296833, 1.993127], [4.251828, 4.218777, 1.98022], [7.036202, 1.429173, 2.009058], [2.751463, 2.802141, 3.910895], [2.874239, 5.594286, 3.957617], [5.460323, 2.822542, 4.086181], [8.496461, 0.029513, 3.919961], [8.667218, 2.760426, 3.670252], [3.122591, 6.560927, 14.24705], [8.148374, -0.851472, 14.250681], [7.57801, 3.171874, 14.268112], [9.873205, 1.441067, 14.551831], [3.700775, 2.549359, 14.242067], [7.918565, 1.179809, 12.357096], [1.672363, 2.317859, 12.351705], [9.597551, 3.391567, 12.352881], [3.350736, 4.541272, 12.344064], [5.640738, 2.867804, 12.267008], [9.875416, 1.43901, 10.351311], [3.662445, 2.552258, 10.332698], [3.089893, 6.522224, 10.334968], [8.172633, -0.785034, 10.350865], [7.620338, 3.164598, 10.334285], [3.331346, 4.536567, 8.346747], [8.47261, -2.756933, 8.418806], [7.915026, 1.164068, 8.371083], [1.700785, 2.303651, 8.325925], [9.585041, 3.418809, 8.335703], [8.184232, -0.784869, 6.41148], [7.575279, 3.121072, 5.768155], [10.064572, 1.32247, 6.092341], [3.771179, 2.499198, 6.355167], [3.036288, 6.585825, 6.408805], [2.885249, -0.002712, 16.672612], [8.434054, 5.644862, 16.673061], [5.667278, -0.046776, 16.662736], [5.658882, 2.827028, 16.371742], [5.666418, 5.691036, 16.681445], [4.28264, 1.422935, 18.559037], [7.08442, -1.439477, 18.566201], [4.236571, 7.086, 18.56637], [7.050727, 4.221508, 18.585894], [4.253845, -1.411678, 18.656908], [5.66983, 2.821161, 0.004774], [5.653667, 5.649028, 0.007688], [2.834999, 0.004819, -0.00677], [8.493319, 5.630021, 0.010538], [5.682609, -0.004463, -0.005214], [7.059147, 4.227695, 2.02406], [4.258817, -1.402625, 1.942707], [4.236822, 1.402213, 1.981298], [7.08778, -1.403473, 2.018064], [4.259994, 7.074036, 2.033538], [8.490836, 5.718567, 3.916926], [5.666557, 0.010423, 3.967964], [0.015988, 0.003442, 4.266623], [5.687026, 5.677861, 3.937515], [2.885814, -0.005141, 3.954737], [5.944431, 0.916984, 14.252234], [5.323169, 4.794952, 14.257794], [1.932757, 0.341765, 14.266197], [4.233009, -1.38937, 14.550234], [9.348811, 5.370872, 14.247612], [5.096521, 6.821162, 12.353018], [7.320732, 5.140796, 12.355446], [3.950064, 0.570031, 12.354955], [6.172372, -1.104751, 12.345513], [-0.007604, 0.031051, 12.266903], [4.208746, -1.397135, 10.339488], [9.30199, 5.386277, 10.354493], [5.920183, 0.870759, 10.357852], [5.323304, 4.853472, 10.339394], [1.976977, 0.331164, 10.346645], [6.177865, -1.107442, 8.395355], [5.632748, 2.862657, 8.396176], [5.054428, 6.831682, 8.321873], [7.298421, 5.148751, 8.324982], [3.927681, 0.544836, 8.335535], [5.202323, 4.852396, 6.397894], [1.928694, 0.339377, 6.384708], [4.197339, -1.432004, 6.091248], [9.368531, 5.506999, 6.439845], [5.905627, 0.802275, 6.468413]]}}, {"cell": "Σ5(100) twist boundary with one Br", "site": "in place of one Al, 0.4 Å from site 2, 12 neighbours at 2.79–3.31 Å and the next at 3.71", "energy_from_the_grain_eV": -0.989, "k_mesh": [6, 6, 3], "energy_eV": -56287.315623198476, "stress_GPa": [[-0.8002, -0.0, 0.0], [-0.0, -0.8002, 0.0], [0.0, 0.0, -0.7447]], "total_site_moment_bohr_magnetons": 0.0, "start_made_by": "relaxation in the learned potential PET-OMat", "start_angstrom": {"symbols": ["Al", "Al", "Al", "Al", "Al", "Al", "Al", "Al", "Al", "Al", "Al", "Al", "Al", "Al", "Al", "Al", "Al", "Al", "Al", "Al", "Al", "Al", "Al", "Al", "Al", "Al", "Al", "Al", "Al", "Al", "Al", "Al", "Al", "Al", "Al", "Al", "Al", "Al", "Al", "Al", "Al", "Al", "Al", "Al", "Al", "Al", "Al", "Al", "Al", "Al", "Al", "Al", "Al", "Al", "Al", "Al", "Al", "Al", "Al", "Al", "Al", "Al", "Al", "Al", "Al", "Al", "Al", "Al", "Al", "Al", "Al", "Al", "Br", "Al", "Al", "Al", "Al", "Al", "Al", "Al", "Al", "Al", "Al", "Al", "Al", "Al", "Al", "Al", "Al", "Al", "Al", "Al", "Al", "Al", "Al", "Al", "Al", "Al", "Al", "Al"], "cell": [[8.470856, -2.823619, 0.0], [2.823619, 8.470856, 0.0], [0.0, 0.0, 20.58118]], "positions": [[8.522281, 2.839164, 16.655629], [2.778435, 2.83975, 16.655629], [2.828682, 5.614523, 16.651996], [8.473976, -2.807781, 16.351819], [8.472034, 0.06439, 16.651996], [9.916724, 4.26295, 18.556494], [4.257007, 4.226811, 18.554422], [7.043709, 1.452103, 18.554422], [1.383991, 1.415963, 18.556494], [9.885785, 1.427647, 18.644125], [8.473976, -2.807781, 0.003715], [8.448691, 0.028507, -0.027438], [8.469161, 2.864758, -0.015747], [2.831554, 2.814155, -0.015747], [2.852025, 5.650407, -0.027438], [1.414799, 1.439493, 1.968913], [9.885785, 1.427647, 1.903745], [9.885916, 4.23942, 1.968913], [4.240864, 4.192801, 2.014692], [7.059851, 1.486113, 2.014692], [2.766047, 2.770643, 3.960369], [2.807326, 5.516498, 3.928297], [5.650357, 2.839457, 4.258966], [8.49339, 0.162414, 3.928297], [8.534669, 2.90827, 3.960369], [3.136659, 6.550171, 14.233506], [8.164057, -0.871257, 14.233506], [7.592508, 3.147296, 14.235733], [9.885785, 1.427647, 14.529477], [3.708207, 2.531618, 14.235733], [7.937831, 1.150451, 12.337167], [1.681914, 2.295688, 12.32949], [9.618801, 3.383226, 12.32949], [3.362884, 4.528463, 12.337167], [5.650357, 2.839457, 12.254196], [9.885785, 1.427647, 10.336347], [3.658723, 2.533685, 10.349416], [3.122862, 6.520645, 10.292775], [8.177853, -0.841732, 10.292775], [7.641992, 3.145229, 10.349416], [3.38887, 4.506546, 8.358551], [8.473976, -2.807781, 8.2558], [7.911845, 1.172367, 8.358551], [1.6852, 2.319175, 8.30708], [9.615515, 3.359739, 8.30708], [8.138224, -0.745498, 6.430954], [7.583604, 3.089682, 6.408137], [9.885785, 1.427647, 6.095325], [3.717111, 2.589232, 6.408137], [3.162492, 6.424411, 6.430954], [2.87529, 0.01778, 16.651996], [8.425425, 5.661133, 16.651996], [5.650063, -0.032465, 16.655629], [5.650357, 2.839457, 16.353817], [5.650652, 5.711379, 16.655629], [4.263003, 1.446106, 18.554422], [7.073852, -1.42691, 18.556494], [4.226863, 7.105823, 18.556494], [7.037711, 4.232807, 18.554422], [4.238548, -1.395971, 18.644125], [5.650357, 2.839457, -0.011264], [5.625056, 5.658262, -0.015747], [2.839408, 0.041124, -0.027438], [8.461307, 5.63779, -0.027438], [5.675659, 0.020652, -0.015747], [7.0037, 4.24895, 2.014692], [4.238548, -1.395971, 1.903745], [4.297014, 1.429964, 2.014692], [7.050322, -1.396101, 1.968913], [4.250393, 7.075015, 1.968913], [8.3274, 5.68249, 3.928297], [5.71917, -0.044853, 3.960369], [0.00312, 0.015838, 4.423538], [5.581545, 5.723767, 3.960369], [2.973315, -0.003576, 3.928297], [5.958197, 0.897306, 14.235733], [5.342518, 4.781607, 14.235733], [1.939643, 0.325758, 14.233506], [4.238548, -1.395971, 14.529477], [9.361071, 5.353155, 14.233506], [5.106587, 6.807901, 12.32949], [7.339364, 5.12693, 12.337167], [3.961351, 0.551984, 12.337167], [6.194127, -1.128987, 12.32949], [0.00312, 0.015838, 12.235439], [4.238548, -1.395971, 10.336347], [9.331545, 5.366951, 10.292775], [5.95613, 0.847821, 10.349416], [5.344584, 4.831092, 10.349416], [1.96917, 0.311963, 10.292775], [6.170639, -1.125701, 8.30708], [5.650357, 2.839457, 8.419068], [5.130075, 6.804614, 8.30708], [7.317447, 5.100945, 8.358551], [3.983268, 0.57797, 8.358551], [5.400132, 4.772703, 6.408137], [2.065403, 0.351592, 6.430954], [4.238548, -1.395971, 6.095325], [9.235311, 5.327322, 6.430954], [5.900582, 0.90621, 6.408137]]}, "relaxed_by_dft_angstrom": {"symbols": ["Al", "Al", "Al", "Al", "Al", "Al", "Al", "Al", "Al", "Al", "Al", "Al", "Al", "Al", "Al", "Al", "Al", "Al", "Al", "Al", "Al", "Al", "Al", "Al", "Al", "Al", "Al", "Al", "Al", "Al", "Al", "Al", "Al", "Al", "Al", "Al", "Al", "Al", "Al", "Al", "Al", "Al", "Al", "Al", "Al", "Al", "Al", "Al", "Al", "Al", "Al", "Al", "Al", "Al", "Al", "Al", "Al", "Al", "Al", "Al", "Al", "Al", "Al", "Al", "Al", "Al", "Al", "Al", "Al", "Al", "Al", "Al", "Br", "Al", "Al", "Al", "Al", "Al", "Al", "Al", "Al", "Al", "Al", "Al", "Al", "Al", "Al", "Al", "Al", "Al", "Al", "Al", "Al", "Al", "Al", "Al", "Al", "Al", "Al", "Al"], "cell": [[8.470856, -2.823619, 0.0], [2.823619, 8.470856, 0.0], [0.0, 0.0, 20.58118]], "positions": [[8.522709, 2.83892, 16.654792], [2.778006, 2.839993, 16.654792], [2.830126, 5.615723, 16.649743], [8.473976, -2.807781, 16.345193], [8.470589, 0.063191, 16.649743], [9.916157, 4.264017, 18.552176], [4.256233, 4.226818, 18.552809], [7.044482, 1.452095, 18.552809], [1.384558, 1.414897, 18.552176], [9.885785, 1.427647, 18.642479], [8.473976, -2.807781, -0.014064], [8.449754, 0.023666, -0.026039], [8.472961, 2.869445, -0.015756], [2.827754, 2.809469, -0.015756], [2.850961, 5.655248, -0.026039], [1.40257, 1.42918, 1.972674], [9.885785, 1.427647, 1.899253], [9.898145, 4.249734, 1.972674], [4.242795, 4.194847, 2.004643], [7.05792, 1.484067, 2.004643], [2.773769, 2.775634, 3.935873], [2.809892, 5.516321, 3.922088], [5.650357, 2.839457, 4.251738], [8.490823, 0.162592, 3.922088], [8.526945, 2.903279, 3.935873], [3.137485, 6.550721, 14.230866], [8.16323, -0.871807, 14.230866], [7.593432, 3.152296, 14.235373], [9.885785, 1.427647, 14.532671], [3.707283, 2.526618, 14.235373], [7.936786, 1.152966, 12.335817], [1.683545, 2.301231, 12.330298], [9.61717, 3.377683, 12.330298], [3.363929, 4.525947, 12.335817], [5.650357, 2.839457, 12.252363], [9.885785, 1.427647, 10.331149], [3.661148, 2.535764, 10.340272], [3.122027, 6.507067, 10.306336], [8.178688, -0.828153, 10.306336], [7.639567, 3.14315, 10.340272], [3.380519, 4.498753, 8.347018], [8.473976, -2.807781, 8.326069], [7.920196, 1.180161, 8.347018], [1.687504, 2.311503, 8.309975], [9.613211, 3.367411, 8.309975], [8.148475, -0.731122, 6.453646], [7.586603, 3.102381, 6.395023], [9.885785, 1.427647, 6.084171], [3.714111, 2.576532, 6.395023], [3.15224, 6.410036, 6.453646], [2.874092, 0.019225, 16.649743], [8.426623, 5.659688, 16.649743], [5.649821, -0.032895, 16.654792], [5.650357, 2.839457, 16.347546], [5.650894, 5.711809, 16.654792], [4.262996, 1.445332, 18.552809], [7.074917, -1.426343, 18.552176], [4.225798, 7.105257, 18.552176], [7.037719, 4.233581, 18.552809], [4.238548, -1.395971, 18.642479], [5.650357, 2.839457, -0.012363], [5.620369, 5.66206, -0.015756], [2.834567, 0.04006, -0.026039], [8.466148, 5.638854, -0.026039], [5.680346, 0.016854, -0.015756], [7.005748, 4.247019, 2.004643], [4.238548, -1.395971, 1.899253], [4.294967, 1.431894, 2.004643], [7.060634, -1.408331, 1.972674], [4.24008, 7.087245, 1.972674], [8.327222, 5.679923, 3.922088], [5.71418, -0.037131, 3.935873], [0.00312, 0.015838, 4.619563], [5.586535, 5.716045, 3.935873], [2.973493, -0.001009, 3.922088], [5.963196, 0.896382, 14.235373], [5.337519, 4.782532, 14.235373], [1.939093, 0.326584, 14.230866], [4.238548, -1.395971, 14.532671], [9.361622, 5.352329, 14.230866], [5.112132, 6.806269, 12.330298], [7.336848, 5.125885, 12.335817], [3.963867, 0.553028, 12.335817], [6.188583, -1.127356, 12.330298], [0.00312, 0.015838, 12.239625], [4.238548, -1.395971, 10.331149], [9.317967, 5.367788, 10.306336], [5.95405, 0.850247, 10.340272], [5.346665, 4.828666, 10.340272], [1.982748, 0.311126, 10.306336], [6.178311, -1.123396, 8.309975], [5.650357, 2.839457, 8.399256], [5.122404, 6.80231, 8.309975], [7.309654, 5.109295, 8.347018], [3.991061, 0.569618, 8.347018], [5.387433, 4.775703, 6.395023], [2.079778, 0.341339, 6.453646], [4.238548, -1.395971, 6.084171], [9.220937, 5.337575, 6.453646], [5.913282, 0.903211, 6.395023]]}}, {"cell": "Σ5(100) twist boundary with one Br", "site": "in place of one Al, 1.3 Å from site 3, with like sites only 2.79 Å apart, 6 neighbours at 2.61–3.03 Å and the next at 3.37", "energy_from_the_grain_eV": -0.666, "k_mesh": [6, 6, 3], "energy_eV": -56286.974323595015, "stress_GPa": [[-1.0099, 0.0969, 0.3154], [0.0969, -1.2858, -0.3232], [0.3154, -0.3232, -0.9605]], "total_site_moment_bohr_magnetons": 0.0, "start_made_by": "relaxation in the learned potential PET-OMat", "start_angstrom": {"symbols": ["Al", "Al", "Al", "Al", "Al", "Al", "Al", "Al", "Al", "Al", "Al", "Al", "Al", "Al", "Al", "Al", "Al", "Al", "Al", "Al", "Al", "Al", "Al", "Al", "Al", "Al", "Al", "Al", "Al", "Al", "Al", "Al", "Al", "Al", "Al", "Al", "Al", "Al", "Al", "Al", "Al", "Al", "Br", "Al", "Al", "Al", "Al", "Al", "Al", "Al", "Al", "Al", "Al", "Al", "Al", "Al", "Al", "Al", "Al", "Al", "Al", "Al", "Al", "Al", "Al", "Al", "Al", "Al", "Al", "Al", "Al", "Al", "Al", "Al", "Al", "Al", "Al", "Al", "Al", "Al", "Al", "Al", "Al", "Al", "Al", "Al", "Al", "Al", "Al", "Al", "Al", "Al", "Al", "Al", "Al", "Al", "Al", "Al", "Al", "Al"], "cell": [[8.470856, -2.823619, 0.0], [2.823619, 8.470856, 0.0], [0.0, 0.0, 20.58118]], "positions": [[8.582376, 2.720515, 16.695481], [2.853183, 2.708868, 16.689507], [2.94856, 5.506358, 16.598024], [8.489751, -2.868272, 16.418464], [8.601832, -0.04546, 16.723693], [10.016662, 4.127913, 18.566212], [4.345291, 4.107234, 18.577935], [7.140247, 1.317267, 18.583321], [1.490163, 1.278143, 18.610309], [10.015442, 1.318623, 18.655892], [8.588686, -2.961246, 0.003465], [8.589595, -0.11723, 0.005453], [8.598767, 2.706877, 0.002592], [2.952314, 2.671727, 0.000677], [2.969774, 5.527514, 0.005645], [1.538851, 1.245516, 1.996953], [10.050437, 1.297656, 1.935949], [10.047967, 4.092065, 2.038393], [4.384535, 4.078453, 2.000293], [7.182129, 1.287554, 2.005267], [2.938935, 2.67726, 3.88957], [3.043253, 5.510926, 4.013642], [5.685111, 2.555518, 4.116983], [8.657682, -0.09544, 3.8796], [8.658714, 2.646745, 3.94076], [3.024098, 6.68176, 14.243149], [8.038259, -0.711255, 14.28893], [7.522142, 3.310802, 14.349092], [9.807936, 1.486902, 14.525442], [3.635796, 2.690412, 14.227444], [7.812453, 1.321339, 12.372671], [1.568433, 2.441047, 12.372085], [9.499917, 3.524346, 12.376677], [3.242764, 4.682776, 12.345981], [5.553182, 3.014714, 12.305287], [9.729034, 1.574511, 10.352892], [3.525714, 2.712467, 10.393785], [3.032429, 6.695967, 10.40024], [8.067834, -0.623597, 10.313379], [7.496218, 3.335698, 10.375413], [3.111591, 4.654168, 8.359848], [8.414566, -2.615667, 8.417598], [7.778981, 1.84151, 7.43764], [1.622255, 2.367584, 8.266708], [9.522573, 3.679851, 8.508345], [8.112843, -0.893441, 6.287146], [7.279691, 3.945452, 5.801888], [10.095794, 1.20556, 5.934438], [3.772113, 2.470592, 6.377534], [2.843444, 6.611129, 6.441675], [2.936833, -0.105379, 16.693812], [8.501991, 5.530872, 16.685758], [5.776541, -0.145105, 16.60431], [5.662578, 2.777556, 16.427989], [5.777629, 5.599934, 16.717694], [4.369147, 1.300446, 18.566891], [7.171011, -1.542796, 18.579794], [4.316226, 6.964112, 18.576154], [7.138136, 4.103463, 18.612397], [4.367006, -1.510197, 18.657286], [5.750567, 2.687915, 0.003479], [5.754546, 5.527405, 0.001119], [2.948654, -0.123691, 0.000177], [8.6035, 5.494942, 0.008894], [5.795073, -0.130169, 0.011228], [7.175697, 4.06229, 1.986286], [4.369426, -1.558318, 1.939159], [4.384765, 1.243342, 2.002331], [7.227876, -1.580992, 1.986226], [4.356471, 6.942409, 2.022873], [8.578192, 5.49517, 3.905935], [5.824405, -0.255348, 3.913526], [0.075724, -0.104439, 4.23064], [5.816782, 5.510284, 3.90457], [2.981111, -0.157304, 3.951867], [5.842125, 1.041068, 14.25706], [5.218887, 4.924516, 14.283156], [1.877828, 0.496015, 14.347074], [4.172202, -1.331997, 14.528551], [9.297022, 5.521942, 14.225667], [5.019665, 6.975664, 12.393099], [7.222555, 5.264404, 12.382166], [3.861843, 0.706511, 12.356537], [6.081865, -0.947173, 12.345169], [-0.060556, 0.21146, 12.301863], [4.108488, -1.265379, 10.347696], [9.219277, 5.569322, 10.436668], [5.822868, 1.047881, 10.340319], [5.204098, 5.017561, 10.377664], [1.895466, 0.462349, 10.352495], [6.090708, -1.024083, 8.377931], [5.421896, 3.078615, 8.443692], [4.952452, 6.899356, 8.304926], [7.183658, 5.232823, 8.317142], [3.878807, 0.671228, 8.375933], [4.926699, 4.893493, 6.3458], [1.926271, 0.322152, 6.345913], [4.056296, -1.538731, 6.11134], [9.286317, 5.513646, 6.468018], [5.683343, 0.651756, 6.299193]]}, "relaxed_by_dft_angstrom": {"symbols": ["Al", "Al", "Al", "Al", "Al", "Al", "Al", "Al", "Al", "Al", "Al", "Al", "Al", "Al", "Al", "Al", "Al", "Al", "Al", "Al", "Al", "Al", "Al", "Al", "Al", "Al", "Al", "Al", "Al", "Al", "Al", "Al", "Al", "Al", "Al", "Al", "Al", "Al", "Al", "Al", "Al", "Al", "Br", "Al", "Al", "Al", "Al", "Al", "Al", "Al", "Al", "Al", "Al", "Al", "Al", "Al", "Al", "Al", "Al", "Al", "Al", "Al", "Al", "Al", "Al", "Al", "Al", "Al", "Al", "Al", "Al", "Al", "Al", "Al", "Al", "Al", "Al", "Al", "Al", "Al", "Al", "Al", "Al", "Al", "Al", "Al", "Al", "Al", "Al", "Al", "Al", "Al", "Al", "Al", "Al", "Al", "Al", "Al", "Al", "Al"], "cell": [[8.470856, -2.823619, 0.0], [2.823619, 8.470856, 0.0], [0.0, 0.0, 20.58118]], "positions": [[8.588429, 2.726414, 16.692496], [2.856603, 2.70903, 16.690823], [2.953102, 5.497966, 16.60662], [8.509891, -2.878813, 16.407972], [8.59433, -0.046098, 16.718646], [10.020185, 4.126796, 18.567314], [4.350784, 4.101988, 18.582931], [7.147621, 1.320291, 18.582502], [1.491396, 1.278209, 18.604195], [10.008974, 1.312289, 18.658666], [8.590851, -2.958485, 0.005838], [8.583354, -0.119787, 0.007854], [8.598966, 2.711373, 0.002315], [2.94812, 2.671916, 0.007965], [2.968564, 5.525817, 0.008635], [1.519766, 1.253328, 2.009333], [10.041097, 1.288511, 1.937993], [10.048936, 4.097162, 2.036018], [4.383231, 4.078444, 2.007427], [7.178318, 1.293955, 1.99691], [2.933513, 2.672484, 3.893841], [3.035448, 5.500405, 4.008026], [5.698863, 2.586345, 4.121929], [8.628411, -0.089307, 3.89624], [8.65023, 2.659491, 3.917319], [3.023102, 6.679239, 14.247908], [8.040863, -0.723847, 14.282865], [7.510346, 3.31327, 14.346928], [9.80438, 1.502216, 14.53876], [3.624448, 2.681997, 14.222599], [7.819812, 1.312455, 12.393595], [1.566339, 2.436181, 12.362881], [9.498501, 3.520943, 12.374176], [3.233326, 4.673655, 12.347566], [5.547978, 2.99793, 12.301003], [9.723712, 1.566973, 10.34599], [3.525884, 2.691456, 10.380334], [3.028524, 6.670645, 10.400222], [8.072952, -0.625454, 10.309443], [7.504257, 3.317938, 10.385488], [3.134429, 4.649405, 8.363221], [8.421199, -2.648658, 8.436597], [7.781012, 1.938274, 7.323042], [1.623362, 2.372387, 8.276972], [9.526173, 3.661526, 8.501535], [8.124254, -0.902846, 6.326716], [7.281053, 3.990502, 5.786635], [10.107697, 1.210689, 5.916077], [3.78771, 2.472202, 6.382151], [2.849662, 6.613225, 6.439502], [2.93878, -0.099751, 16.691964], [8.506706, 5.536414, 16.687517], [5.775767, -0.148682, 16.620537], [5.68561, 2.761236, 16.429618], [5.774791, 5.594052, 16.715235], [4.368618, 1.301448, 18.571215], [7.176985, -1.547525, 18.581228], [4.319699, 6.964339, 18.574055], [7.142294, 4.103749, 18.603733], [4.358475, -1.512892, 18.661146], [5.759344, 2.690104, 0.004131], [5.7485, 5.525046, 0.004693], [2.942006, -0.117536, 0.005753], [8.599622, 5.493185, 0.011535], [5.791757, -0.131917, 0.003189], [7.169628, 4.072681, 1.991265], [4.362524, -1.554774, 1.937634], [4.380226, 1.252506, 2.001725], [7.217268, -1.575349, 1.993916], [4.349793, 6.950312, 2.027429], [8.588089, 5.502189, 3.906751], [5.805347, -0.236706, 3.902846], [0.08272, -0.103533, 4.245531], [5.808883, 5.52675, 3.903729], [2.96931, -0.142653, 3.950449], [5.842522, 1.031434, 14.265969], [5.206281, 4.919281, 14.27985], [1.875839, 0.487917, 14.333832], [4.169978, -1.326394, 14.545559], [9.285481, 5.512568, 14.222438], [5.01494, 6.965737, 12.398516], [7.218504, 5.264844, 12.376564], [3.867425, 0.695734, 12.359003], [6.083063, -0.953689, 12.346673], [-0.072088, 0.198086, 12.290557], [4.112381, -1.266314, 10.352554], [9.212205, 5.559377, 10.4154], [5.847998, 1.027958, 10.337872], [5.203839, 5.001047, 10.382037], [1.897865, 0.450104, 10.356337], [6.105224, -1.020902, 8.376961], [5.438882, 3.068903, 8.46036], [4.954589, 6.902928, 8.315631], [7.183107, 5.260056, 8.31982], [3.880701, 0.655442, 8.362424], [4.925996, 4.913802, 6.357899], [1.920596, 0.332251, 6.35466], [4.053456, -1.515966, 6.09171], [9.275941, 5.510675, 6.486692], [5.712856, 0.650915, 6.306681]]}}], "run_times": ["r²SCAN equation of state in the DFT code (1 atoms): 5 s on 16 vCPUs (AMD EPYC).", "vibrations with the learned potential PET-OMat (108 atoms): 67 s on 16 vCPUs (Intel Xeon).", "search for sites, and vibrations, with the learned potential PET-OMat, 4 runs (88 to 108 atoms): 117 to 456 s each on 16 vCPUs (AMD EPYC).", "r²SCAN relaxation, 16 runs (88 to 108 atoms): 35 to 1,080 s each on 16 vCPUs (AMD EPYC, Intel Xeon).", "search for the boundary's structure with the learned potential PET-OMat, 3 runs (88 to 100 atoms): 37 to 52 s each on 16 vCPUs (Intel Xeon)."]}